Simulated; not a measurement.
{"material": "Cu in Ru at 700 K", "family": "solutes at the grain boundaries of liners, plugs and other chip metals", "design": {"metal": "Ru", "solute": "Cu", "kelvin": 700}, "subject": "A solute's segregation to high-angle grain boundaries of a metal", "method": "The DFT code: r²SCAN with PAW at 420 eV and Gaussian smearing of 0.2 eV, extrapolated to none, with spin where the host is Co, and a starting spin on solutes that may keep one. One solute lies in a crystal of 96 to 128 atoms, or at one of three high-angle boundaries in a periodic bicrystal of 80 to 112. The learned potential PET-OMat (or PET-MAD, for Ti, and for O and F in Co, Mo and W) picks up to four sites at each, and DFT relaxes them. The boundaries' widths, the harmonic vibrations and the thermal expansion come from such a potential. White and Coghlan's isotherm combines the sites. Each energy is corrected, from DFT's stress, for the strain that the cell would release if the grain could swell or the boundary widen. The boundary's stiffness is the potential's.", "check_against_measurements": {"summary": "No usable free energy of one solute was found measured in any of these metals, so the checks are on others. On fourteen pairs in Cu, Ni, Al, Pt and Nb, the change between two solutes was 0.28 eV off, against 0.46 for predicting no change, and on ten in Fe it was 0.55 against 0.35, mostly since P and S were 1.1 and 0.7 eV too strong, with nearly every large change in the right direction. The measured values were about 0.6 of ours, so the error grows with the strength. Four pairs in hcp metals were checked, which is too few for a verdict. Ca and Y in Mg (−0.37 and −0.25 eV) were near the −0.32 and −0.27 that we derived from single boundaries' profiles (Mouhib 2024, whose own value from the peak is about −0.16, and Robson 2016). Co and Cr in Zr were too strong by 1.2 and 0.5 eV, against tracer diffusion's −0.07 and 0 (Corvalán Moya 2007), and the cause is unchecked. In an as-grown Ru film, which needn't be at equilibrium, one impurity that segregates in our calculation wasn't enriched at the boundaries (Wang and co-workers). Nothing checks the deepest site or the added volume, and the clean boundaries' energies, which the reports print, failed a check against hot metals, by threefold in W and Mo.", "properties": {"free energy of segregation to the boundaries": {"bar": "unchecked", "least_change_taken_as_resolved": "0.7 eV"}}, "failed": {"a clean boundary's energy": "an error in a change of 0.60 in the logarithm, against a bar of 0.30 and 0.50 for predicting no change"}}, "limits": "Three ordered boundaries stand for a polycrystal's. The sites fill independently, so solutes neither attract nor repel one another, beyond their own images 5 to 10 Å away. Whether the solute would dissolve or precipitate isn't tested. A site is set aside if the boundary rebuilds around it and stays so without the solute. In the small cell one grain can slide about 1 Å towards a solute. Such sites are kept, and their number is rough. A solute with no preference comes out near −0.05 eV, since the sites that are counted can make several monolayers. The boundaries in Ti, hcp Co and Au include twins or other boundaries of low energy, since some that are more general rebuild in the potential. r²SCAN in the DFT code gives hcp Co a fault of −75 mJ/m², against a measured 27 (Korner 1983), and magnetises Pd, which is held nonmagnetic here. The causes are unchecked. A solute with spin starts from one state in each cell, and no lower one is sought. In test cells of non-magnetic metals, of which only Cu's had a grain boundary, other starts lowered none by more than 0.13 eV, except Co in Au (0.7 eV). At the twist boundaries of Ti and hcp Co, the k-mesh lacks some of the cell's symmetry along its long axis, which the DFT code may warn of. The effect wasn't measured.", "values": [{"property": "volume that one dissolved atom adds", "value": -1.188, "unit": "Å³"}, {"property": "free energy of segregation to the boundaries", "value": -0.552, "unit": "eV"}, {"property": "segregation energy at the deepest site that was calculated", "value": -0.694, "unit": "eV"}], "free_energy_of_segregation_eV_by_kelvin": {"400": -0.599, "500": -0.582, "600": -0.567, "700": -0.552, "800": -0.538, "900": -0.525}, "report": "Ru is hcp here, with a = 2.704 Å, c = 4.262 Å and a bulk modulus of 339 GPa.\nIn the grain, Cu (in place of one Ru, 12 neighbours at 2.65–2.71 Å and the next at 3.77) changes the volume by -1.19 Å³, or -9% of one Ru atom's. The learned potential PET-OMat relaxed that cell, and r²SCAN relaxed it further.\nThe energy to move one Cu from the grain to each site, without vibrations, so that a negative one attracts it. The learned potential PET-OMat picked and first relaxed these sites, and r²SCAN in the DFT code relaxed them further wherever its forces asked for that. A site's number names a place in that clean boundary, and is the same for every solute in this metal. Its count can take in other sites that are nearly alike.\n  Σ7(21-30) tilt, clean 1.90 J/m² at 0 K:\n    -0.68 eV, counted as 6.6 sites/nm² (in place of one Ru, 0.1 Å from site 1, 10 neighbours at 2.44–2.67 Å and the next at 3.54)\n    -0.62 eV, counted as 6.6 sites/nm² (in place of one Ru, 0.1 Å from site 2, 10 neighbours at 2.56–2.79 Å and the next at 3.65)\n    -0.21 eV, counted as 6.6 sites/nm² (in place of one Ru, 0.2 Å from site 3, 9 neighbours at 2.42–2.73 Å and the next at 3.22)\n  (11-22) twin, clean 0.77 J/m² at 0 K:\n    -0.27 eV, counted as 16.9 sites/nm² (in place of one Ru, 0.0 Å from site 1, with like sites only 2.50 Å apart, 11 neighbours at 2.52–2.77 Å and the next at 3.66)\n    -0.24 eV, counted as 8.5 sites/nm² (in place of one Ru, 0.0 Å from site 3, with like sites only 2.65 Å apart, 12 neighbours at 2.60–2.76 Å and the next at 3.77)\n    -0.16 eV, counted as 33.8 sites/nm² (in place of one Ru, 0.0 Å from site 4, with like sites only 2.63 Å apart, 12 neighbours at 2.63–2.75 Å and the next at 3.71)\n  Σ7(0001) twist, clean 1.19 J/m² at 0 K:\n    -0.69 eV, counted as 11.3 sites/nm² (in place of one Ru, with the grains slid, 10 neighbours at 2.45–2.78 Å and the next at 3.33)\n    -0.62 eV, counted as 6.8 sites/nm² (in place of one Ru, with the grains slid, 10 neighbours at 2.45–2.77 Å and the next at 3.28)\n    -0.30 eV, counted as 1.1 sites/nm² (in place of one Ru, with the grains slid, 12 neighbours at 2.62–2.71 Å and the next at 3.75)\nTo the three boundaries together, at 700 K and a quarter of a monolayer, the free energy of segregation is -0.55 eV. It would be -0.63 without the vibrations and thermal expansion, which are the learned potential's, on the structures that it relaxed.", "cells": [{"cell": "clean grain", "k_mesh": [5, 5, 5], "energy_eV": -565507.420461315, "stress_GPa": [[-0.1759, 0.0, -0.0], [0.0, -0.1759, -0.0], [-0.0, -0.0, -0.1115]], "total_site_moment_bohr_magnetons": 0.0, "start_made_by": "the ideal lattice", "start_angstrom": {"symbols": ["Ru", "Ru", "Ru", "Ru", "Ru", "Ru", "Ru", "Ru", "Ru", "Ru", "Ru", "Ru", "Ru", "Ru", "Ru", "Ru", "Ru", "Ru", "Ru", "Ru", "Ru", "Ru", "Ru", "Ru", "Ru", "Ru", "Ru", "Ru", "Ru", "Ru", "Ru", "Ru", "Ru", "Ru", "Ru", "Ru", "Ru", "Ru", "Ru", "Ru", "Ru", "Ru", "Ru", "Ru", "Ru", "Ru", "Ru", "Ru", "Ru", "Ru", "Ru", "Ru", "Ru", "Ru", "Ru", "Ru", "Ru", "Ru", "Ru", "Ru", "Ru", "Ru", "Ru", "Ru", "Ru", "Ru", "Ru", "Ru", "Ru", "Ru", "Ru", "Ru", "Ru", "Ru", "Ru", "Ru", "Ru", "Ru", "Ru", "Ru", "Ru", "Ru", "Ru", "Ru", "Ru", "Ru", "Ru", "Ru", "Ru", "Ru", "Ru", "Ru", "Ru", "Ru", "Ru", "Ru"], "cell": [[10.8148, 0.0, 0.0], [-5.4074, 9.365892, 0.0], [0.0, 0.0, 12.7848]], "positions": [[0.0, 0.0, 0.0], [0.0, 1.560982, 2.1308], [0.0, 0.0, 4.2616], [0.0, 1.560982, 6.3924], [0.0, 0.0, 8.5232], [0.0, 1.560982, 10.654], [-1.35185, 2.341473, 0.0], [-1.35185, 3.902455, 2.1308], [-1.35185, 2.341473, 4.2616], [-1.35185, 3.902455, 6.3924], [-1.35185, 2.341473, 8.5232], [-1.35185, 3.902455, 10.654], [-2.7037, 4.682946, 0.0], [-2.7037, 6.243928, 2.1308], [-2.7037, 4.682946, 4.2616], [-2.7037, 6.243928, 6.3924], [-2.7037, 4.682946, 8.5232], [-2.7037, 6.243928, 10.654], [-4.05555, 7.024419, 0.0], [-4.05555, 8.585401, 2.1308], [-4.05555, 7.024419, 4.2616], [-4.05555, 8.585401, 6.3924], [-4.05555, 7.024419, 8.5232], [-4.05555, 8.585401, 10.654], [2.7037, 0.0, 0.0], [2.7037, 1.560982, 2.1308], [2.7037, 0.0, 4.2616], [2.7037, 1.560982, 6.3924], [2.7037, 0.0, 8.5232], [2.7037, 1.560982, 10.654], [1.35185, 2.341473, 0.0], [1.35185, 3.902455, 2.1308], [1.35185, 2.341473, 4.2616], [1.35185, 3.902455, 6.3924], [1.35185, 2.341473, 8.5232], [1.35185, 3.902455, 10.654], [0.0, 4.682946, 0.0], [0.0, 6.243928, 2.1308], [0.0, 4.682946, 4.2616], [0.0, 6.243928, 6.3924], [0.0, 4.682946, 8.5232], [0.0, 6.243928, 10.654], [-1.35185, 7.024419, 0.0], [-1.35185, 8.585401, 2.1308], [-1.35185, 7.024419, 4.2616], [-1.35185, 8.585401, 6.3924], [-1.35185, 7.024419, 8.5232], [-1.35185, 8.585401, 10.654], [5.4074, 0.0, 0.0], [5.4074, 1.560982, 2.1308], [5.4074, 0.0, 4.2616], [5.4074, 1.560982, 6.3924], [5.4074, 0.0, 8.5232], [5.4074, 1.560982, 10.654], [4.05555, 2.341473, 0.0], [4.05555, 3.902455, 2.1308], [4.05555, 2.341473, 4.2616], [4.05555, 3.902455, 6.3924], [4.05555, 2.341473, 8.5232], [4.05555, 3.902455, 10.654], [2.7037, 4.682946, 0.0], [2.7037, 6.243928, 2.1308], [2.7037, 4.682946, 4.2616], [2.7037, 6.243928, 6.3924], [2.7037, 4.682946, 8.5232], [2.7037, 6.243928, 10.654], [1.35185, 7.024419, 0.0], [1.35185, 8.585401, 2.1308], [1.35185, 7.024419, 4.2616], [1.35185, 8.585401, 6.3924], [1.35185, 7.024419, 8.5232], [1.35185, 8.585401, 10.654], [8.1111, 0.0, 0.0], [8.1111, 1.560982, 2.1308], [8.1111, 0.0, 4.2616], [8.1111, 1.560982, 6.3924], [8.1111, 0.0, 8.5232], [8.1111, 1.560982, 10.654], [6.75925, 2.341473, 0.0], [6.75925, 3.902455, 2.1308], [6.75925, 2.341473, 4.2616], [6.75925, 3.902455, 6.3924], [6.75925, 2.341473, 8.5232], [6.75925, 3.902455, 10.654], [5.4074, 4.682946, 0.0], [5.4074, 6.243928, 2.1308], [5.4074, 4.682946, 4.2616], [5.4074, 6.243928, 6.3924], [5.4074, 4.682946, 8.5232], [5.4074, 6.243928, 10.654], [4.05555, 7.024419, 0.0], [4.05555, 8.585401, 2.1308], [4.05555, 7.024419, 4.2616], [4.05555, 8.585401, 6.3924], [4.05555, 7.024419, 8.5232], [4.05555, 8.585401, 10.654]]}, "relaxed_by_dft_angstrom": {"symbols": ["Ru", "Ru", "Ru", "Ru", "Ru", "Ru", "Ru", "Ru", "Ru", "Ru", "Ru", "Ru", "Ru", "Ru", "Ru", "Ru", "Ru", "Ru", "Ru", "Ru", "Ru", "Ru", "Ru", "Ru", "Ru", "Ru", "Ru", "Ru", "Ru", "Ru", "Ru", "Ru", "Ru", "Ru", "Ru", "Ru", "Ru", "Ru", "Ru", "Ru", "Ru", "Ru", "Ru", "Ru", "Ru", "Ru", "Ru", "Ru", "Ru", "Ru", "Ru", "Ru", "Ru", "Ru", "Ru", "Ru", "Ru", "Ru", "Ru", "Ru", "Ru", "Ru", "Ru", "Ru", "Ru", "Ru", "Ru", "Ru", "Ru", "Ru", "Ru", "Ru", "Ru", "Ru", "Ru", "Ru", "Ru", "Ru", "Ru", "Ru", "Ru", "Ru", "Ru", "Ru", "Ru", "Ru", "Ru", "Ru", "Ru", "Ru", "Ru", "Ru", "Ru", "Ru", "Ru", "Ru"], "cell": [[10.8148, 0.0, 0.0], [-5.4074, 9.365892, 0.0], [0.0, 0.0, 12.7848]], "positions": [[-0.0, -0.0, -0.0], [0.0, 1.560982, 2.1308], [-0.0, -0.0, 4.2616], [0.0, 1.560982, 6.3924], [-0.0, -0.0, 8.5232], [0.0, 1.560982, 10.654], [-1.35185, 2.341473, -0.0], [-1.35185, 3.902455, 2.1308], [-1.35185, 2.341473, 4.2616], [-1.35185, 3.902455, 6.3924], [-1.35185, 2.341473, 8.5232], [-1.35185, 3.902455, 10.654], [-2.7037, 4.682946, -0.0], [-2.7037, 6.243928, 2.1308], [-2.7037, 4.682946, 4.2616], [-2.7037, 6.243928, 6.3924], [-2.7037, 4.682946, 8.5232], [-2.7037, 6.243928, 10.654], [-4.05555, 7.024419, -0.0], [-4.05555, 8.585401, 2.1308], [-4.05555, 7.024419, 4.2616], [-4.05555, 8.585401, 6.3924], [-4.05555, 7.024419, 8.5232], [-4.05555, 8.585401, 10.654], [2.7037, -0.0, -0.0], [2.7037, 1.560982, 2.1308], [2.7037, -0.0, 4.2616], [2.7037, 1.560982, 6.3924], [2.7037, -0.0, 8.5232], [2.7037, 1.560982, 10.654], [1.35185, 2.341473, -0.0], [1.35185, 3.902455, 2.1308], [1.35185, 2.341473, 4.2616], [1.35185, 3.902455, 6.3924], [1.35185, 2.341473, 8.5232], [1.35185, 3.902455, 10.654], [-0.0, 4.682946, -0.0], [0.0, 6.243928, 2.1308], [-0.0, 4.682946, 4.2616], [0.0, 6.243928, 6.3924], [-0.0, 4.682946, 8.5232], [0.0, 6.243928, 10.654], [-1.35185, 7.024419, -0.0], [-1.35185, 8.585401, 2.1308], [-1.35185, 7.024419, 4.2616], [-1.35185, 8.585401, 6.3924], [-1.35185, 7.024419, 8.5232], [-1.35185, 8.585401, 10.654], [5.4074, -0.0, -0.0], [5.4074, 1.560982, 2.1308], [5.4074, -0.0, 4.2616], [5.4074, 1.560982, 6.3924], [5.4074, -0.0, 8.5232], [5.4074, 1.560982, 10.654], [4.05555, 2.341473, -0.0], [4.05555, 3.902455, 2.1308], [4.05555, 2.341473, 4.2616], [4.05555, 3.902455, 6.3924], [4.05555, 2.341473, 8.5232], [4.05555, 3.902455, 10.654], [2.7037, 4.682946, -0.0], [2.7037, 6.243928, 2.1308], [2.7037, 4.682946, 4.2616], [2.7037, 6.243928, 6.3924], [2.7037, 4.682946, 8.5232], [2.7037, 6.243928, 10.654], [1.35185, 7.024419, -0.0], [1.35185, 8.585401, 2.1308], [1.35185, 7.024419, 4.2616], [1.35185, 8.585401, 6.3924], [1.35185, 7.024419, 8.5232], [1.35185, 8.585401, 10.654], [8.1111, -0.0, -0.0], [8.1111, 1.560982, 2.1308], [8.1111, -0.0, 4.2616], [8.1111, 1.560982, 6.3924], [8.1111, -0.0, 8.5232], [8.1111, 1.560982, 10.654], [6.75925, 2.341473, -0.0], [6.75925, 3.902455, 2.1308], [6.75925, 2.341473, 4.2616], [6.75925, 3.902455, 6.3924], [6.75925, 2.341473, 8.5232], [6.75925, 3.902455, 10.654], [5.4074, 4.682946, -0.0], [5.4074, 6.243928, 2.1308], [5.4074, 4.682946, 4.2616], [5.4074, 6.243928, 6.3924], [5.4074, 4.682946, 8.5232], [5.4074, 6.243928, 10.654], [4.05555, 7.024419, -0.0], [4.05555, 8.585401, 2.1308], [4.05555, 7.024419, 4.2616], [4.05555, 8.585401, 6.3924], [4.05555, 7.024419, 8.5232], [4.05555, 8.585401, 10.654]]}}, {"cell": "grain with one Cu", "site": "in place of one Ru, 12 neighbours at 2.65–2.71 Å and the next at 3.77", "energy_from_the_grain_eV": 0.0, "k_mesh": [5, 5, 5], "energy_eV": -566246.9575862834, "stress_GPa": [[0.1717, -0.0, -0.0], [-0.0, 0.1717, -0.0], [-0.0, -0.0, 0.126]], "total_site_moment_bohr_magnetons": 0.0, "start_made_by": "relaxation in the learned potential PET-OMat", "start_angstrom": {"symbols": ["Cu", "Ru", "Ru", "Ru", "Ru", "Ru", "Ru", "Ru", "Ru", "Ru", "Ru", "Ru", "Ru", "Ru", "Ru", "Ru", "Ru", "Ru", "Ru", "Ru", "Ru", "Ru", "Ru", "Ru", "Ru", "Ru", "Ru", "Ru", "Ru", "Ru", "Ru", "Ru", "Ru", "Ru", "Ru", "Ru", "Ru", "Ru", "Ru", "Ru", "Ru", "Ru", "Ru", "Ru", "Ru", "Ru", "Ru", "Ru", "Ru", "Ru", "Ru", "Ru", "Ru", "Ru", "Ru", "Ru", "Ru", "Ru", "Ru", "Ru", "Ru", "Ru", "Ru", "Ru", "Ru", "Ru", "Ru", "Ru", "Ru", "Ru", "Ru", "Ru", "Ru", "Ru", "Ru", "Ru", "Ru", "Ru", "Ru", "Ru", "Ru", "Ru", "Ru", "Ru", "Ru", "Ru", "Ru", "Ru", "Ru", "Ru", "Ru", "Ru", "Ru", "Ru", "Ru", "Ru"], "cell": [[10.8148, 0.0, 0.0], [-5.4074, 9.365892, 0.0], [0.0, 0.0, 12.7848]], "positions": [[0.000944, 0.003896, 0.004883], [0.000944, 1.557047, 2.151855], [0.000944, 0.003896, 4.264933], [0.000944, 1.564516, 6.397283], [0.000944, 0.003896, 8.529633], [0.000944, 1.557047, 10.642711], [-1.358188, 2.353234, 0.004883], [-1.351269, 3.909747, 2.137936], [-1.350402, 2.345977, 4.265553], [-1.350813, 3.906514, 6.397283], [-1.350402, 2.345977, 8.529013], [-1.351269, 3.909747, 10.65663], [-2.700325, 4.688246, 0.004883], [-2.699996, 6.245812, 2.137936], [-2.702878, 4.686772, 4.2671], [-2.702569, 6.247823, 6.397283], [-2.702878, 4.686772, 8.527466], [-2.699996, 6.245812, 10.65663], [-4.051436, 7.018077, 0.004883], [-4.061388, 8.593213, 2.151855], [-4.053827, 7.028448, 4.265553], [-4.054919, 8.589478, 6.397283], [-4.053827, 7.028448, 8.529013], [-4.061388, 8.593213, 10.642711], [2.715096, 0.00627, 0.004883], [2.702464, 1.56362, 2.131607], [2.704919, 0.003156, 4.265553], [2.703077, 1.563974, 6.397283], [2.704919, 0.003156, 8.529013], [2.702464, 1.56362, 10.662959], [1.360076, 2.353234, 0.004883], [1.353157, 3.909747, 2.137936], [1.35229, 2.345977, 4.265553], [1.352701, 3.906514, 6.397283], [1.35229, 2.345977, 8.529013], [1.353157, 3.909747, 10.65663], [0.000944, 4.689234, 0.004883], [0.000944, 6.247824, 2.135849], [0.000944, 4.687579, 4.265155], [0.000944, 6.247824, 6.397283], [0.000944, 4.687579, 8.529411], [0.000944, 6.247824, 10.658717], [-1.348835, 7.027119, 0.004883], [-1.347784, 8.587913, 2.137936], [-1.350268, 7.027947, 4.265155], [-1.350811, 8.589136, 6.397283], [-1.350268, 7.027947, 8.529411], [-1.347784, 8.587913, 10.65663], [5.408344, 0.00109, 0.004883], [5.408344, 1.565229, 2.137414], [5.408344, 0.004037, 4.2671], [5.408344, 1.565009, 6.397283], [5.408344, 0.004037, 8.527466], [5.408344, 1.565229, 10.657152], [4.05733, 2.345852, 0.004883], [4.056798, 3.906176, 2.137414], [4.054522, 2.344231, 4.26549], [4.056607, 3.906286, 6.397283], [4.054522, 2.344231, 8.529077], [4.056798, 3.906176, 10.657152], [2.702214, 4.688246, 0.004883], [2.701884, 6.245812, 2.137936], [2.704766, 4.686772, 4.2671], [2.704457, 6.247823, 6.397283], [2.704766, 4.686772, 8.527466], [2.701884, 6.245812, 10.65663], [1.350723, 7.027119, 0.004883], [1.349672, 8.587913, 2.137936], [1.352156, 7.027947, 4.265155], [1.352699, 8.589136, 6.397283], [1.352156, 7.027947, 8.529411], [1.349672, 8.587913, 10.65663], [8.101593, 0.00627, 0.004883], [8.114224, 1.56362, 2.131607], [8.111769, 0.003156, 4.265553], [8.113611, 1.563974, 6.397283], [8.111769, 0.003156, 8.529013], [8.114224, 1.56362, 10.662959], [6.759358, 2.345852, 0.004883], [6.75989, 3.906176, 2.137414], [6.762166, 2.344231, 4.26549], [6.760081, 3.906286, 6.397283], [6.762166, 2.344231, 8.529077], [6.75989, 3.906176, 10.657152], [5.408344, 4.685877, 0.004883], [5.408344, 6.250341, 2.131607], [5.408344, 4.689119, 4.26549], [5.408344, 6.249633, 6.397283], [5.408344, 4.689119, 8.529077], [5.408344, 6.250341, 10.662959], [4.053324, 7.018077, 0.004883], [4.063276, 8.593213, 2.151855], [4.055716, 7.028448, 4.265553], [4.056808, 8.589478, 6.397283], [4.055716, 7.028448, 8.529013], [4.063276, 8.593213, 10.642711]]}, "relaxed_by_dft_angstrom": {"symbols": ["Cu", "Ru", "Ru", "Ru", "Ru", "Ru", "Ru", "Ru", "Ru", "Ru", "Ru", "Ru", "Ru", "Ru", "Ru", "Ru", "Ru", "Ru", "Ru", "Ru", "Ru", "Ru", "Ru", "Ru", "Ru", "Ru", "Ru", "Ru", "Ru", "Ru", "Ru", "Ru", "Ru", "Ru", "Ru", "Ru", "Ru", "Ru", "Ru", "Ru", "Ru", "Ru", "Ru", "Ru", "Ru", "Ru", "Ru", "Ru", "Ru", "Ru", "Ru", "Ru", "Ru", "Ru", "Ru", "Ru", "Ru", "Ru", "Ru", "Ru", "Ru", "Ru", "Ru", "Ru", "Ru", "Ru", "Ru", "Ru", "Ru", "Ru", "Ru", "Ru", "Ru", "Ru", "Ru", "Ru", "Ru", "Ru", "Ru", "Ru", "Ru", "Ru", "Ru", "Ru", "Ru", "Ru", "Ru", "Ru", "Ru", "Ru", "Ru", "Ru", "Ru", "Ru", "Ru", "Ru"], "cell": [[10.8148, 0.0, 0.0], [-5.4074, 9.365892, 0.0], [0.0, 0.0, 12.7848]], "positions": [[0.000944, 0.003896, 0.004883], [0.000944, 1.555104, 2.150329], [0.000944, 0.003896, 4.267042], [0.000944, 1.564071, 6.397283], [0.000944, 0.003896, 8.527524], [0.000944, 1.555104, 10.644237], [-1.354677, 2.349859, 0.004883], [-1.352681, 3.908923, 2.135591], [-1.348778, 2.346206, 4.262799], [-1.351558, 3.904876, 6.397283], [-1.348778, 2.346206, 8.531767], [-1.352681, 3.908923, 10.658975], [-2.702803, 4.686815, 0.004883], [-2.701416, 6.245001, 2.135591], [-2.70345, 4.686441, 4.267186], [-2.70436, 6.247997, 6.397283], [-2.70345, 4.686441, 8.52738], [-2.701416, 6.245001, 10.658975], [-4.052603, 7.022805, 0.004883], [-4.063071, 8.594184, 2.150329], [-4.052817, 7.02974, 4.262799], [-4.055305, 8.589701, 6.397283], [-4.052817, 7.02974, 8.531767], [-4.063071, 8.594184, 10.644237], [2.710418, 0.004917, 0.004883], [2.703333, 1.564122, 2.129348], [2.704305, 0.001634, 4.262799], [2.703231, 1.564062, 6.397283], [2.704305, 0.001634, 8.531767], [2.703333, 1.564122, 10.665218], [1.356565, 2.349859, 0.004883], [1.354569, 3.908923, 2.135591], [1.350666, 2.346206, 4.262799], [1.353447, 3.904876, 6.397283], [1.350666, 2.346206, 8.531767], [1.354569, 3.908923, 10.658975], [0.000944, 4.687902, 0.004883], [0.000944, 6.247824, 2.137865], [0.000944, 4.686055, 4.264758], [0.000944, 6.247824, 6.397283], [0.000944, 4.686055, 8.529809], [0.000944, 6.247824, 10.656701], [-1.349988, 7.027785, 0.004883], [-1.347791, 8.589549, 2.135591], [-1.351588, 7.028709, 4.264758], [-1.351858, 8.5906, 6.397283], [-1.351588, 7.028709, 8.529809], [-1.347791, 8.589549, 10.658975], [5.408344, 0.00395, 0.004883], [5.408344, 1.564803, 2.138634], [5.408344, 0.004698, 4.267186], [5.408344, 1.565, 6.397283], [5.408344, 0.004698, 8.52738], [5.408344, 1.564803, 10.655932], [4.055995, 2.345081, 0.004883], [4.056429, 3.906389, 2.138634], [4.053612, 2.343705, 4.264529], [4.0566, 3.90629, 6.397283], [4.053612, 2.343705, 8.530037], [4.056429, 3.906389, 10.655932], [2.704691, 4.686815, 0.004883], [2.703305, 6.245001, 2.135591], [2.705338, 4.686441, 4.267186], [2.706248, 6.247997, 6.397283], [2.705338, 4.686441, 8.52738], [2.703305, 6.245001, 10.658975], [1.351876, 7.027785, 0.004883], [1.349679, 8.589549, 2.135591], [1.353476, 7.028709, 4.264758], [1.353746, 8.5906, 6.397283], [1.353476, 7.028709, 8.529809], [1.349679, 8.589549, 10.658975], [8.10627, 0.004917, 0.004883], [8.113355, 1.564122, 2.129348], [8.112383, 0.001634, 4.262799], [8.113457, 1.564062, 6.397283], [8.112383, 0.001634, 8.531767], [8.113355, 1.564122, 10.665218], [6.760693, 2.345081, 0.004883], [6.760259, 3.906389, 2.138634], [6.763076, 2.343705, 4.264529], [6.760088, 3.90629, 6.397283], [6.763076, 2.343705, 8.530037], [6.760259, 3.906389, 10.655932], [5.408344, 4.687418, 0.004883], [5.408344, 6.249338, 2.129348], [5.408344, 4.690171, 4.264529], [5.408344, 6.249456, 6.397283], [5.408344, 4.690171, 8.530037], [5.408344, 6.249338, 10.665218], [4.054491, 7.022805, 0.004883], [4.064959, 8.594184, 2.150329], [4.054705, 7.02974, 4.262799], [4.057193, 8.589701, 6.397283], [4.054705, 7.02974, 8.531767], [4.064959, 8.594184, 10.644237]]}}, {"cell": "clean Σ7(21-30) tilt boundary", "k_mesh": [4, 5, 2], "energy_eV": -518367.3519199305, "stress_GPa": [[-1.9468, 0.0, -0.1943], [0.0, -1.3993, 0.0], [-0.1943, 0.0, 0.2941]], "total_site_moment_bohr_magnetons": 0.0, "start_made_by": "relaxation in the learned potential PET-OMat", "start_angstrom": {"symbols": ["Ru", "Ru", "Ru", "Ru", "Ru", "Ru", "Ru", "Ru", "Ru", "Ru", "Ru", "Ru", "Ru", "Ru", "Ru", "Ru", "Ru", "Ru", "Ru", "Ru", "Ru", "Ru", "Ru", "Ru", "Ru", "Ru", "Ru", "Ru", "Ru", "Ru", "Ru", "Ru", "Ru", "Ru", "Ru", "Ru", "Ru", "Ru", "Ru", "Ru", "Ru", "Ru", "Ru", "Ru", "Ru", "Ru", "Ru", "Ru", "Ru", "Ru", "Ru", "Ru", "Ru", "Ru", "Ru", "Ru", "Ru", "Ru", "Ru", "Ru", "Ru", "Ru", "Ru", "Ru", "Ru", "Ru", "Ru", "Ru", "Ru", "Ru", "Ru", "Ru", "Ru", "Ru", "Ru", "Ru", "Ru", "Ru", "Ru", "Ru", "Ru", "Ru", "Ru", "Ru", "Ru", "Ru", "Ru", "Ru"], "cell": [[8.5232, 0.0, 0.0], [0.0, 7.153318, 0.0], [1.70464, 0.0, 19.963102]], "positions": [[2.776011, 2.467743, 15.39918], [4.81435, 0.773659, 15.719902], [2.808859, 4.809463, 16.422258], [4.910156, 3.308868, 16.615351], [2.728512, 0.270566, 17.133561], [4.891483, 5.930057, 17.470215], [2.756211, 2.788362, 18.078582], [4.881137, 1.284975, 18.338855], [2.767071, 5.379304, 18.95498], [4.892705, 3.832356, 19.229319], [2.755168, 0.773532, 19.828741], [3.191268, 6.391709, 0.158224], [1.053731, 3.332886, 0.757645], [3.179365, 1.785938, 1.031984], [1.065299, 5.880266, 1.648109], [3.190225, 4.376879, 1.908382], [1.054953, 1.235184, 2.516749], [3.217925, 6.894676, 2.853404], [1.03628, 3.856374, 3.371614], [3.137577, 2.355778, 3.564706], [1.132086, 6.391582, 4.267062], [3.170425, 4.697498, 4.587784], [1.891945, 6.044402, 14.569336], [4.115206, 4.350318, 14.248614], [1.859097, 1.232805, 13.546257], [4.0194, 6.885527, 13.353165], [1.939445, 3.847225, 12.834955], [4.038073, 2.353398, 12.4983], [1.911745, 6.365021, 11.889934], [4.048419, 4.861634, 11.62966], [1.900885, 1.802645, 11.013536], [4.036851, 0.255697, 10.739197], [1.912788, 4.350191, 10.139775], [4.033648, 2.81505, 9.847189], [1.909585, 6.909545, 9.247768], [4.045551, 5.362597, 8.973429], [1.898017, 2.303607, 8.357304], [4.034691, 0.800221, 8.097031], [1.908363, 4.811843, 7.488664], [4.006992, 3.318017, 7.15201], [1.927036, 0.279715, 6.6338], [4.087339, 5.932437, 6.440707], [1.83123, 2.814923, 5.738351], [4.054491, 1.120839, 5.417629], [7.037611, 2.467743, 15.39918], [9.07595, 0.773659, 15.719902], [7.070459, 4.809463, 16.422258], [9.171756, 3.308868, 16.615351], [6.990112, 0.270566, 17.133561], [9.153083, 5.930057, 17.470215], [7.017811, 2.788362, 18.078582], [9.142737, 1.284975, 18.338855], [7.028671, 5.379304, 18.95498], [9.154305, 3.832356, 19.229319], [7.016768, 0.773532, 19.828741], [7.452868, 6.391709, 0.158224], [5.315331, 3.332886, 0.757645], [7.440965, 1.785938, 1.031984], [5.326899, 5.880266, 1.648109], [7.451825, 4.376879, 1.908382], [5.316553, 1.235184, 2.516749], [7.479525, 6.894676, 2.853404], [5.29788, 3.856374, 3.371614], [7.399177, 2.355778, 3.564706], [5.393686, 6.391582, 4.267062], [7.432025, 4.697498, 4.587784], [6.153545, 6.044402, 14.569336], [8.376806, 4.350318, 14.248614], [6.120697, 1.232805, 13.546257], [8.281, 6.885527, 13.353165], [6.201045, 3.847225, 12.834955], [8.299673, 2.353398, 12.4983], [6.173345, 6.365021, 11.889934], [8.310019, 4.861634, 11.62966], [6.162485, 1.802645, 11.013536], [8.298451, 0.255697, 10.739197], [6.174388, 4.350191, 10.139775], [8.295248, 2.81505, 9.847189], [6.171185, 6.909545, 9.247768], [8.307151, 5.362597, 8.973429], [6.159617, 2.303607, 8.357304], [8.296291, 0.800221, 8.097031], [6.169963, 4.811843, 7.488664], [8.268592, 3.318017, 7.15201], [6.188636, 0.279715, 6.6338], [8.348939, 5.932437, 6.440707], [6.09283, 2.814923, 5.738351], [8.316091, 1.120839, 5.417629]]}, "relaxed_by_dft_angstrom": {"symbols": ["Ru", "Ru", "Ru", "Ru", "Ru", "Ru", "Ru", "Ru", "Ru", "Ru", "Ru", "Ru", "Ru", "Ru", "Ru", "Ru", "Ru", "Ru", "Ru", "Ru", "Ru", "Ru", "Ru", "Ru", "Ru", "Ru", "Ru", "Ru", "Ru", "Ru", "Ru", "Ru", "Ru", "Ru", "Ru", "Ru", "Ru", "Ru", "Ru", "Ru", "Ru", "Ru", "Ru", "Ru", "Ru", "Ru", "Ru", "Ru", "Ru", "Ru", "Ru", "Ru", "Ru", "Ru", "Ru", "Ru", "Ru", "Ru", "Ru", "Ru", "Ru", "Ru", "Ru", "Ru", "Ru", "Ru", "Ru", "Ru", "Ru", "Ru", "Ru", "Ru", "Ru", "Ru", "Ru", "Ru", "Ru", "Ru", "Ru", "Ru", "Ru", "Ru", "Ru", "Ru", "Ru", "Ru", "Ru", "Ru"], "cell": [[8.5232, 0.0, 0.0], [0.0, 7.153318, 0.0], [1.70464, 0.0, 19.963102]], "positions": [[2.792939, 2.470579, 15.385663], [4.820038, 0.774963, 15.722525], [2.79721, 4.809615, 16.422747], [4.915034, 3.316141, 16.624051], [2.727698, 0.266132, 17.116726], [4.895806, 5.927528, 17.459346], [2.752251, 2.7919, 18.072593], [4.882865, 1.288611, 18.333454], [2.772863, 5.387952, 18.953972], [4.893718, 3.840813, 19.221853], [2.755332, 0.76991, 19.826138], [3.191104, 6.395331, 0.160826], [1.052719, 3.324428, 0.765111], [3.173573, 1.777289, 1.032992], [1.063571, 5.87663, 1.65351], [3.194185, 4.373341, 1.914371], [1.05063, 1.237713, 2.527618], [3.218738, 6.89911, 2.870238], [1.031402, 3.849101, 3.362913], [3.149226, 2.355627, 3.564217], [1.126398, 6.390279, 4.264439], [3.153497, 4.694662, 4.601301], [1.875017, 6.047238, 14.582852], [4.109518, 4.351622, 14.24599], [1.870746, 1.232956, 13.545768], [4.014522, 6.8928, 13.344464], [1.940258, 3.842791, 12.851789], [4.03375, 2.350869, 12.509169], [1.915705, 6.368559, 11.895922], [4.046691, 4.86527, 11.635061], [1.895093, 1.811293, 11.014543], [4.035839, 0.264154, 10.746662], [1.912624, 4.346569, 10.142377], [4.033812, 2.818672, 9.844587], [1.910598, 6.901087, 9.240302], [4.051343, 5.353948, 8.972421], [1.899745, 2.299971, 8.351903], [4.030731, 0.796682, 8.091042], [1.912686, 4.814372, 7.477795], [4.006178, 3.322451, 7.135175], [1.931914, 0.272442, 6.6425], [4.07569, 5.932286, 6.441196], [1.836918, 2.81362, 5.740974], [4.071419, 1.118003, 5.404112], [7.054539, 2.470579, 15.385663], [9.081638, 0.774963, 15.722525], [7.05881, 4.809615, 16.422747], [9.176634, 3.316141, 16.624051], [6.989298, 0.266132, 17.116726], [9.157406, 5.927528, 17.459346], [7.013851, 2.7919, 18.072593], [9.144465, 1.288611, 18.333454], [7.034463, 5.387952, 18.953972], [9.155318, 3.840813, 19.221853], [7.016932, 0.76991, 19.826138], [7.452704, 6.395331, 0.160826], [5.314319, 3.324428, 0.765111], [7.435173, 1.777289, 1.032992], [5.325171, 5.87663, 1.65351], [7.455785, 4.373341, 1.914371], [5.31223, 1.237713, 2.527618], [7.480338, 6.89911, 2.870238], [5.293002, 3.849101, 3.362913], [7.410826, 2.355627, 3.564217], [5.387998, 6.390279, 4.264439], [7.415097, 4.694662, 4.601301], [6.136617, 6.047238, 14.582852], [8.371118, 4.351622, 14.24599], [6.132346, 1.232956, 13.545768], [8.276122, 6.8928, 13.344464], [6.201858, 3.842791, 12.851789], [8.29535, 2.350869, 12.509169], [6.177305, 6.368559, 11.895922], [8.308291, 4.86527, 11.635061], [6.156693, 1.811293, 11.014543], [8.297439, 0.264154, 10.746662], [6.174224, 4.346569, 10.142377], [8.295412, 2.818672, 9.844587], [6.172198, 6.901087, 9.240302], [8.312943, 5.353948, 8.972421], [6.161345, 2.299971, 8.351903], [8.292331, 0.796682, 8.091042], [6.174286, 4.814372, 7.477795], [8.267778, 3.322451, 7.135175], [6.193514, 0.272442, 6.6425], [8.33729, 5.932286, 6.441196], [6.098518, 2.81362, 5.740974], [8.333019, 1.118003, 5.404112]]}}, {"cell": "Σ7(21-30) tilt boundary with one Cu", "site": "in place of one Ru, 0.1 Å from site 1, 10 neighbours at 2.44–2.67 Å and the next at 3.54", "energy_from_the_grain_eV": -0.682, "k_mesh": [4, 5, 2], "energy_eV": -519107.5644630412, "stress_GPa": [[-1.4398, -0.0364, -0.0548], [-0.0364, -0.7434, -0.1764], [-0.0548, -0.1764, 1.1675]], "total_site_moment_bohr_magnetons": 0.0, "start_made_by": "relaxation in the learned potential PET-OMat", "start_angstrom": {"symbols": ["Ru", "Ru", "Cu", "Ru", "Ru", "Ru", "Ru", "Ru", "Ru", "Ru", "Ru", "Ru", "Ru", "Ru", "Ru", "Ru", "Ru", "Ru", "Ru", "Ru", "Ru", "Ru", "Ru", "Ru", "Ru", "Ru", "Ru", "Ru", "Ru", "Ru", "Ru", "Ru", "Ru", "Ru", "Ru", "Ru", "Ru", "Ru", "Ru", "Ru", "Ru", "Ru", "Ru", "Ru", "Ru", "Ru", "Ru", "Ru", "Ru", "Ru", "Ru", "Ru", "Ru", "Ru", "Ru", "Ru", "Ru", "Ru", "Ru", "Ru", "Ru", "Ru", "Ru", "Ru", "Ru", "Ru", "Ru", "Ru", "Ru", "Ru", "Ru", "Ru", "Ru", "Ru", "Ru", "Ru", "Ru", "Ru", "Ru", "Ru", "Ru", "Ru", "Ru", "Ru", "Ru", "Ru", "Ru", "Ru"], "cell": [[8.5232, 0.0, 0.0], [0.0, 7.153318, 0.0], [1.70464, 0.0, 19.963102]], "positions": [[2.776225, 2.536421, 15.355474], [4.80714, 0.794988, 15.722116], [2.804951, 4.819996, 16.507571], [4.924681, 3.332826, 16.617954], [2.720641, 0.279531, 17.092833], [4.910731, 5.924896, 17.42049], [2.757679, 2.77509, 18.076925], [4.884672, 1.290793, 18.33073], [2.769024, 5.394109, 18.971913], [4.893558, 3.843996, 19.208715], [2.754416, 0.778706, 19.811069], [3.19403, 6.401351, 0.151499], [1.054083, 3.32904, 0.75498], [3.1756, 1.782308, 1.028358], [1.064405, 5.876782, 1.633622], [3.196145, 4.373841, 1.908984], [1.052651, 1.239982, 2.520044], [3.217083, 6.900534, 2.861015], [1.033693, 3.853791, 3.359283], [3.1484, 2.355989, 3.566496], [1.128603, 6.397687, 4.26449], [3.156021, 4.698746, 4.600041], [1.858069, 6.063112, 14.640198], [4.111501, 4.352673, 14.292543], [1.890633, 1.214921, 13.574431], [4.009535, 6.878529, 13.368166], [1.943804, 3.839387, 12.880507], [4.034937, 2.352136, 12.52487], [1.915581, 6.360088, 11.919253], [4.045688, 4.858293, 11.653727], [1.89434, 1.808744, 11.039343], [4.034141, 0.262897, 10.768081], [1.913074, 4.344745, 10.156591], [4.032201, 2.816243, 9.859408], [1.910879, 6.900188, 9.257795], [4.050585, 5.35279, 8.987635], [1.899819, 2.297094, 8.364073], [4.029475, 0.794995, 8.103874], [1.912953, 4.814895, 7.493812], [4.006432, 3.321154, 7.149108], [1.930028, 0.271679, 6.651647], [4.073918, 5.930739, 6.447134], [1.837966, 2.818401, 5.748476], [4.068514, 1.120935, 5.414072], [7.056425, 2.477803, 15.385027], [9.060722, 0.770693, 15.735684], [7.064305, 4.81168, 16.418614], [9.186399, 3.337494, 16.60875], [6.981295, 0.27288, 17.113721], [9.159358, 5.931981, 17.428858], [7.018584, 2.796583, 18.063097], [9.14071, 1.295805, 18.327968], [7.03314, 5.395278, 18.94324], [9.155743, 3.844882, 19.211727], [7.017974, 0.77501, 19.822899], [7.449974, 6.403326, 0.155657], [5.31426, 3.331226, 0.756604], [7.434353, 1.784775, 1.029288], [5.325419, 5.878873, 1.648136], [7.455153, 4.374273, 1.908599], [5.314177, 1.2411, 2.525599], [7.482882, 6.900805, 2.862455], [5.295138, 3.850974, 3.36101], [7.414374, 2.357033, 3.566934], [5.38759, 6.396742, 4.264082], [7.418642, 4.699917, 4.600308], [6.133034, 6.057834, 14.596657], [8.364607, 4.362867, 14.250303], [6.130003, 1.231722, 13.553427], [8.281617, 6.892998, 13.359286], [6.195747, 3.845677, 12.866705], [8.297434, 2.347773, 12.534969], [6.178428, 6.365037, 11.911596], [8.309605, 4.857972, 11.648783], [6.15635, 1.811439, 11.028306], [8.299139, 0.261618, 10.764141], [6.173155, 4.344674, 10.155423], [8.296695, 2.816144, 9.860052], [6.171098, 6.900523, 9.254666], [8.312429, 5.353913, 8.984813], [6.161275, 2.297606, 8.362763], [8.292391, 0.794688, 8.103816], [6.173685, 4.81469, 7.491244], [8.268348, 3.32102, 7.149878], [6.191733, 0.271618, 6.651359], [8.336302, 5.930133, 6.447642], [6.100436, 2.818125, 5.747732], [8.330259, 1.120103, 5.414459]]}, "relaxed_by_dft_angstrom": {"symbols": ["Ru", "Ru", "Cu", "Ru", "Ru", "Ru", "Ru", "Ru", "Ru", "Ru", "Ru", "Ru", "Ru", "Ru", "Ru", "Ru", "Ru", "Ru", "Ru", "Ru", "Ru", "Ru", "Ru", "Ru", "Ru", "Ru", "Ru", "Ru", "Ru", "Ru", "Ru", "Ru", "Ru", "Ru", "Ru", "Ru", "Ru", "Ru", "Ru", "Ru", "Ru", "Ru", "Ru", "Ru", "Ru", "Ru", "Ru", "Ru", "Ru", "Ru", "Ru", "Ru", "Ru", "Ru", "Ru", "Ru", "Ru", "Ru", "Ru", "Ru", "Ru", "Ru", "Ru", "Ru", "Ru", "Ru", "Ru", "Ru", "Ru", "Ru", "Ru", "Ru", "Ru", "Ru", "Ru", "Ru", "Ru", "Ru", "Ru", "Ru", "Ru", "Ru", "Ru", "Ru", "Ru", "Ru", "Ru", "Ru"], "cell": [[8.5232, 0.0, 0.0], [0.0, 7.153318, 0.0], [1.70464, 0.0, 19.963102]], "positions": [[2.756124, 2.539542, 15.372507], [4.808331, 0.798251, 15.718993], [2.807976, 4.82595, 16.517281], [4.908683, 3.346431, 16.612213], [2.723482, 0.274423, 17.109578], [4.909463, 5.928836, 17.428609], [2.753628, 2.780543, 18.076798], [4.882535, 1.29717, 18.325608], [2.76727, 5.39327, 18.976628], [4.890635, 3.845423, 19.211179], [2.753836, 0.786497, 19.807479], [3.18953, 6.404757, 0.152343], [1.054288, 3.335647, 0.755304], [3.173688, 1.7858, 1.030028], [1.062298, 5.875873, 1.63015], [3.196192, 4.377232, 1.906507], [1.050203, 1.242253, 2.524921], [3.216111, 6.89983, 2.862341], [1.035149, 3.854315, 3.360116], [3.152085, 2.35818, 3.566369], [1.127432, 6.400237, 4.26263], [3.158098, 4.700439, 4.59704], [1.874467, 6.059779, 14.636816], [4.111004, 4.343156, 14.293175], [1.897457, 1.211944, 13.58163], [4.009815, 6.867273, 13.370989], [1.945756, 3.839967, 12.874362], [4.040298, 2.346789, 12.515212], [1.916153, 6.355773, 11.912571], [4.048035, 4.85307, 11.647843], [1.893014, 1.803654, 11.04066], [4.038744, 0.25822, 10.767026], [1.915581, 4.342118, 10.158456], [4.032477, 2.811026, 9.856303], [1.912085, 6.89871, 9.258066], [4.052445, 5.349176, 8.988786], [1.899847, 2.291022, 8.3639], [4.030553, 0.790257, 8.104103], [1.912854, 4.811126, 7.493779], [4.007122, 3.317275, 7.148804], [1.929476, 0.267717, 6.652007], [4.0779, 5.92708, 6.447991], [1.838079, 2.818851, 5.748726], [4.06349, 1.119555, 5.417271], [7.051552, 2.479312, 15.381855], [9.071249, 0.770559, 15.736059], [7.065797, 4.824571, 16.41702], [9.177004, 3.351615, 16.611163], [6.981388, 0.277663, 17.109577], [9.153994, 5.933639, 17.439345], [7.012262, 2.80361, 18.057406], [9.140492, 1.30204, 18.322143], [7.033657, 5.398395, 18.946361], [9.151744, 3.84226, 19.216706], [7.015232, 0.779883, 19.819222], [7.449517, 6.407495, 0.158682], [5.312708, 3.331995, 0.753686], [7.432945, 1.78836, 1.028461], [5.32392, 5.880458, 1.647456], [7.453181, 4.37838, 1.907837], [5.312985, 1.243347, 2.5236], [7.481613, 6.899372, 2.863409], [5.295802, 3.853148, 3.361176], [7.412407, 2.357578, 3.565874], [5.386173, 6.399898, 4.261996], [7.42128, 4.699608, 4.596653], [6.137815, 6.055156, 14.587183], [8.373949, 4.365457, 14.247246], [6.125296, 1.230127, 13.548143], [8.28909, 6.887923, 13.361024], [6.193038, 3.846494, 12.874012], [8.302602, 2.34711, 12.53884], [6.180464, 6.36081, 11.908163], [8.311871, 4.85572, 11.647202], [6.157762, 1.807213, 11.026695], [8.302034, 0.257419, 10.763651], [6.176825, 4.340617, 10.153764], [8.297026, 2.810943, 9.857968], [6.172314, 6.897153, 9.254601], [8.31425, 5.35251, 8.985392], [6.162284, 2.294025, 8.36188], [8.292723, 0.790879, 8.103538], [6.174259, 4.810926, 7.494436], [8.269561, 3.318585, 7.15187], [6.189951, 0.270015, 6.650775], [8.337142, 5.927415, 6.447482], [6.100642, 2.819012, 5.747977], [8.327402, 1.120218, 5.414994]]}}, {"cell": "Σ7(21-30) tilt boundary with one Cu", "site": "in place of one Ru, 0.1 Å from site 2, 10 neighbours at 2.56–2.79 Å and the next at 3.65", "energy_from_the_grain_eV": -0.616, "k_mesh": [4, 5, 2], "energy_eV": -519107.50606169313, "stress_GPa": [[-1.5964, 0.0114, -0.2477], [0.0114, -0.9927, -0.0299], [-0.2477, -0.0299, 0.543]], "total_site_moment_bohr_magnetons": 0.0, "start_made_by": "relaxation in the learned potential PET-OMat", "start_angstrom": {"symbols": ["Ru", "Ru", "Ru", "Ru", "Ru", "Ru", "Ru", "Ru", "Ru", "Ru", "Ru", "Ru", "Ru", "Ru", "Ru", "Ru", "Ru", "Ru", "Ru", "Ru", "Ru", "Ru", "Ru", "Ru", "Ru", "Ru", "Ru", "Ru", "Ru", "Ru", "Ru", "Ru", "Ru", "Ru", "Ru", "Ru", "Ru", "Ru", "Ru", "Ru", "Ru", "Ru", "Cu", "Ru", "Ru", "Ru", "Ru", "Ru", "Ru", "Ru", "Ru", "Ru", "Ru", "Ru", "Ru", "Ru", "Ru", "Ru", "Ru", "Ru", "Ru", "Ru", "Ru", "Ru", "Ru", "Ru", "Ru", "Ru", "Ru", "Ru", "Ru", "Ru", "Ru", "Ru", "Ru", "Ru", "Ru", "Ru", "Ru", "Ru", "Ru", "Ru", "Ru", "Ru", "Ru", "Ru", "Ru", "Ru"], "cell": [[8.5232, 0.0, 0.0], [0.0, 7.153318, 0.0], [1.70464, 0.0, 19.963102]], "positions": [[2.78914, 2.473313, 15.393665], [4.817324, 0.775626, 15.728104], [2.792214, 4.810916, 16.428477], [4.910343, 3.317511, 16.63378], [2.723335, 0.268319, 17.125199], [4.890154, 5.928664, 17.468586], [2.746546, 2.792923, 18.082538], [4.876103, 1.289557, 18.343797], [2.764957, 5.388131, 18.962675], [4.886038, 3.841443, 19.232351], [2.74972, 0.771467, 19.836623], [3.18085, 6.394122, 0.173984], [1.043812, 3.326416, 0.775291], [3.167209, 1.780766, 1.052812], [1.051716, 5.867389, 1.668328], [3.186547, 4.369066, 1.923808], [1.044632, 1.238144, 2.535686], [3.206623, 6.892954, 2.879655], [1.019355, 3.846916, 3.3661], [3.13968, 2.357892, 3.603982], [1.109348, 6.402913, 4.271793], [3.132747, 4.736736, 4.612765], [1.882934, 6.05258, 14.583872], [4.112904, 4.353423, 14.25279], [1.876009, 1.239053, 13.548171], [4.021599, 6.898926, 13.346351], [1.947381, 3.848338, 12.852842], [4.040834, 2.35515, 12.508484], [1.924843, 6.37478, 11.897206], [4.05678, 4.869428, 11.640405], [1.905465, 1.822989, 11.001001], [4.045351, 0.268897, 10.745692], [1.922374, 4.351503, 10.144147], [4.047663, 2.82502, 9.845331], [1.921892, 6.890642, 9.234223], [4.070371, 5.356897, 8.983295], [1.914075, 2.295074, 8.367912], [4.044111, 0.802424, 8.086512], [1.929919, 4.858905, 7.483238], [4.016162, 3.333764, 7.135315], [1.939769, 0.260632, 6.647108], [4.096095, 5.914418, 6.456572], [1.832449, 2.78721, 5.750369], [4.075081, 1.11042, 5.384754], [7.050611, 2.473115, 15.394535], [9.07973, 0.775467, 15.727313], [7.0539, 4.810804, 16.428064], [9.172767, 3.317274, 16.632665], [6.984668, 0.26802, 17.124788], [9.152368, 5.92877, 17.467662], [7.007469, 2.792559, 18.080825], [9.13834, 1.289703, 18.342512], [7.026714, 5.389033, 18.96058], [9.147859, 3.841747, 19.229901], [7.006808, 0.770372, 19.835767], [7.445404, 6.396158, 0.170982], [5.304273, 3.323478, 0.774091], [7.426833, 1.778119, 1.041502], [5.314591, 5.874051, 1.6602], [7.438265, 4.370871, 1.920188], [5.304049, 1.234962, 2.533674], [7.465387, 6.901968, 2.876019], [5.277135, 3.848132, 3.374564], [7.39698, 2.356273, 3.571297], [5.369056, 6.384298, 4.269996], [7.403645, 4.699309, 4.601576], [6.143922, 6.053411, 14.58557], [8.376091, 4.352293, 14.252551], [6.13918, 1.239679, 13.549162], [8.284322, 6.897593, 13.346798], [6.209421, 3.847301, 12.85695], [8.30578, 2.355312, 12.506486], [6.186179, 6.374767, 11.899422], [8.317554, 4.869884, 11.639196], [6.166743, 1.815591, 11.015264], [8.307958, 0.268808, 10.746243], [6.185066, 4.350246, 10.150304], [8.304601, 2.825737, 9.843108], [6.182282, 6.909666, 9.240792], [8.318805, 5.359647, 8.979372], [6.1749, 2.305559, 8.349298], [8.303502, 0.804584, 8.092002], [6.191444, 4.816791, 7.482548], [8.273154, 3.326213, 7.12601], [6.204927, 0.275525, 6.638258], [8.336771, 5.934859, 6.447522], [6.093412, 2.82116, 5.748172], [8.32356, 1.13258, 5.426313]]}, "relaxed_by_dft_angstrom": {"symbols": ["Ru", "Ru", "Ru", "Ru", "Ru", "Ru", "Ru", "Ru", "Ru", "Ru", "Ru", "Ru", "Ru", "Ru", "Ru", "Ru", "Ru", "Ru", "Ru", "Ru", "Ru", "Ru", "Ru", "Ru", "Ru", "Ru", "Ru", "Ru", "Ru", "Ru", "Ru", "Ru", "Ru", "Ru", "Ru", "Ru", "Ru", "Ru", "Ru", "Ru", "Ru", "Ru", "Cu", "Ru", "Ru", "Ru", "Ru", "Ru", "Ru", "Ru", "Ru", "Ru", "Ru", "Ru", "Ru", "Ru", "Ru", "Ru", "Ru", "Ru", "Ru", "Ru", "Ru", "Ru", "Ru", "Ru", "Ru", "Ru", "Ru", "Ru", "Ru", "Ru", "Ru", "Ru", "Ru", "Ru", "Ru", "Ru", "Ru", "Ru", "Ru", "Ru", "Ru", "Ru", "Ru", "Ru", "Ru", "Ru"], "cell": [[8.5232, 0.0, 0.0], [0.0, 7.153318, 0.0], [1.70464, 0.0, 19.963102]], "positions": [[2.78844, 2.470249, 15.396778], [4.820487, 0.775009, 15.729842], [2.792476, 4.809727, 16.43039], [4.910824, 3.317303, 16.6328], [2.725422, 0.265744, 17.125198], [4.891774, 5.928865, 17.467745], [2.749178, 2.793119, 18.08508], [4.878015, 1.289081, 18.340295], [2.76954, 5.388504, 18.963392], [4.887253, 3.841363, 19.233159], [2.751542, 0.771307, 19.837145], [3.185992, 6.394123, 0.174008], [1.047313, 3.326404, 0.775214], [3.16843, 1.780917, 1.051902], [1.053136, 5.865514, 1.67076], [3.18893, 4.371466, 1.924702], [1.054905, 1.235199, 2.530435], [3.207617, 6.894187, 2.868167], [1.027299, 3.839037, 3.379443], [3.143376, 2.353595, 3.592415], [1.120796, 6.398433, 4.276472], [3.143907, 4.723382, 4.620902], [1.88563, 6.05326, 14.582429], [4.111786, 4.354036, 14.253523], [1.870987, 1.242766, 13.547026], [4.020779, 6.898977, 13.347684], [1.945987, 3.848268, 12.849027], [4.039715, 2.357743, 12.509816], [1.923174, 6.377224, 11.898017], [4.052352, 4.873409, 11.642841], [1.901617, 1.82227, 11.001911], [4.042739, 0.269015, 10.744195], [1.920549, 4.350853, 10.142697], [4.042538, 2.8209, 9.843472], [1.918237, 6.890702, 9.227593], [4.070091, 5.362101, 8.982104], [1.90507, 2.308713, 8.366884], [4.040602, 0.809645, 8.091402], [1.925987, 4.841852, 7.491049], [4.014035, 3.330225, 7.133921], [1.928839, 0.275859, 6.642404], [4.089294, 5.92666, 6.455968], [1.82661, 2.761685, 5.749779], [4.063979, 1.124311, 5.400761], [7.049273, 2.472475, 15.396232], [9.081583, 0.773849, 15.729152], [7.055675, 4.811412, 16.428707], [9.172112, 3.315216, 16.63244], [6.988177, 0.266706, 17.125402], [9.153642, 5.928078, 17.469038], [7.00907, 2.79223, 18.082164], [9.141059, 1.289339, 18.340914], [7.031191, 5.389514, 18.961074], [9.149142, 3.839916, 19.229668], [7.009247, 0.77048, 19.834964], [7.449807, 6.395785, 0.171053], [5.307677, 3.32288, 0.773221], [7.429712, 1.777091, 1.04059], [5.316897, 5.872754, 1.658831], [7.447039, 4.373461, 1.922388], [5.311469, 1.234544, 2.52789], [7.468037, 6.903298, 2.878004], [5.282117, 3.848837, 3.374805], [7.399881, 2.361626, 3.565367], [5.361953, 6.393789, 4.272289], [7.415662, 4.707953, 4.589248], [6.144966, 6.053497, 14.584892], [8.377861, 4.350459, 14.251351], [6.13754, 1.239975, 13.54827], [8.285621, 6.895401, 13.34822], [6.207322, 3.848137, 12.85635], [8.302286, 2.356705, 12.502637], [6.184975, 6.373832, 11.899112], [8.315349, 4.87236, 11.64006], [6.162912, 1.818049, 11.017914], [8.30541, 0.268609, 10.746638], [6.181984, 4.35039, 10.150476], [8.303647, 2.823419, 9.842148], [6.178626, 6.912843, 9.240281], [8.315739, 5.360799, 8.97776], [6.169736, 2.303374, 8.348545], [8.303025, 0.805102, 8.099462], [6.18371, 4.820822, 7.481224], [8.268006, 3.325232, 7.129283], [6.198034, 0.276696, 6.640403], [8.347699, 5.922055, 6.44769], [6.099176, 2.828548, 5.74249], [8.297586, 1.122806, 5.426236]]}}, {"cell": "Σ7(21-30) tilt boundary with one Cu", "site": "in place of one Ru, 0.2 Å from site 3, 9 neighbours at 2.42–2.73 Å and the next at 3.22", "energy_from_the_grain_eV": -0.209, "k_mesh": [4, 5, 2], "energy_eV": -519107.0986807517, "stress_GPa": [[-1.6735, 0.1752, -0.0504], [0.1752, -0.8841, 0.1347], [-0.0504, 0.1347, 0.4411]], "total_site_moment_bohr_magnetons": 0.0, "start_made_by": "relaxation in the learned potential PET-OMat", "start_angstrom": {"symbols": ["Ru", "Ru", "Ru", "Ru", "Ru", "Ru", "Ru", "Ru", "Ru", "Ru", "Ru", "Ru", "Ru", "Ru", "Ru", "Ru", "Ru", "Ru", "Ru", "Ru", "Ru", "Ru", "Ru", "Ru", "Ru", "Ru", "Ru", "Ru", "Ru", "Ru", "Ru", "Ru", "Ru", "Ru", "Ru", "Ru", "Ru", "Ru", "Ru", "Ru", "Ru", "Ru", "Ru", "Ru", "Ru", "Ru", "Ru", "Ru", "Ru", "Ru", "Ru", "Ru", "Ru", "Ru", "Ru", "Ru", "Ru", "Ru", "Ru", "Ru", "Ru", "Ru", "Ru", "Ru", "Ru", "Cu", "Ru", "Ru", "Ru", "Ru", "Ru", "Ru", "Ru", "Ru", "Ru", "Ru", "Ru", "Ru", "Ru", "Ru", "Ru", "Ru", "Ru", "Ru", "Ru", "Ru", "Ru", "Ru"], "cell": [[8.5232, 0.0, 0.0], [0.0, 7.153318, 0.0], [1.70464, 0.0, 19.963102]], "positions": [[2.788248, 2.47553, 15.395609], [4.818808, 0.779531, 15.728537], [2.796614, 4.816861, 16.431201], [4.912013, 3.323675, 16.63463], [2.725353, 0.275532, 17.127765], [4.893883, 5.936279, 17.470577], [2.747955, 2.801872, 18.083433], [4.879478, 1.298811, 18.341933], [2.770529, 5.397019, 18.964572], [4.889308, 3.850493, 19.232798], [2.754655, 0.778975, 19.835849], [3.186985, 6.403681, 0.174586], [1.053949, 3.33235, 0.77812], [3.169311, 1.786112, 1.045131], [1.061088, 5.890957, 1.665293], [3.187798, 4.383833, 1.93191], [1.054247, 1.250124, 2.544907], [3.221426, 6.908929, 2.899562], [1.035248, 3.864067, 3.380536], [3.148823, 2.367418, 3.580536], [1.118115, 6.379019, 4.26919], [3.144529, 4.700548, 4.617755], [1.875347, 6.045481, 14.588242], [4.110387, 4.348181, 14.252024], [1.87558, 1.229602, 13.552549], [4.016302, 6.888622, 13.35034], [1.941455, 3.837156, 12.857355], [4.037376, 2.345991, 12.513573], [1.917614, 6.363273, 11.900101], [4.049628, 4.858763, 11.6412], [1.897788, 1.804196, 11.01944], [4.038972, 0.25751, 10.752038], [1.915534, 4.33797, 10.145691], [4.037906, 2.813515, 9.84984], [1.911797, 6.891449, 9.243207], [4.051778, 5.347411, 8.980322], [1.907176, 2.285011, 8.3564], [4.033424, 0.791149, 8.09796], [1.916714, 4.802926, 7.475151], [4.020422, 3.317566, 7.132137], [1.929417, 0.25119, 6.640774], [4.083436, 5.930869, 6.45577], [1.839688, 2.799512, 5.754261], [4.071076, 1.126685, 5.424278], [7.049108, 2.475641, 15.395254], [9.080596, 0.779806, 15.728591], [7.058486, 4.81647, 16.430309], [9.173749, 3.324056, 16.632064], [6.987307, 0.275323, 17.126561], [9.155625, 5.935708, 17.467816], [7.011402, 2.802026, 18.083382], [9.141503, 1.300075, 18.344905], [7.029427, 5.39769, 18.963005], [9.15347, 3.852836, 19.239345], [7.009531, 0.780002, 19.834817], [7.447876, 6.408628, 0.166358], [5.305557, 3.33277, 0.772533], [7.430587, 1.78252, 1.042743], [5.316596, 5.884514, 1.665808], [7.44975, 4.378177, 1.887915], [5.299645, 1.253605, 2.535104], [7.471432, 6.953021, 2.859137], [5.278424, 3.868116, 3.369321], [7.403262, 2.375179, 3.581968], [5.380326, 6.391186, 4.27687], [7.393383, 4.792706, 4.494218], [6.137318, 6.046289, 14.588163], [8.371826, 4.348622, 14.251423], [6.136225, 1.229993, 13.551453], [8.277861, 6.888504, 13.348962], [6.204338, 3.83761, 12.857544], [8.298574, 2.344961, 12.515569], [6.180464, 6.363224, 11.8999], [8.311629, 4.858492, 11.638134], [6.161034, 1.806265, 11.016784], [8.300165, 0.258279, 10.750034], [6.177722, 4.341376, 10.145727], [8.300629, 2.808037, 9.845228], [6.176196, 6.892244, 9.241545], [8.319749, 5.345685, 8.969531], [6.164858, 2.290526, 8.357886], [8.295903, 0.770959, 8.084462], [6.182031, 4.803499, 7.493757], [8.276704, 3.314726, 7.173654], [6.192309, 0.280798, 6.643658], [8.315218, 5.91893, 6.428416], [6.159389, 2.798505, 5.7073], [8.34455, 1.120136, 5.411411]]}, "relaxed_by_dft_angstrom": {"symbols": ["Ru", "Ru", "Ru", "Ru", "Ru", "Ru", "Ru", "Ru", "Ru", "Ru", "Ru", "Ru", "Ru", "Ru", "Ru", "Ru", "Ru", "Ru", "Ru", "Ru", "Ru", "Ru", "Ru", "Ru", "Ru", "Ru", "Ru", "Ru", "Ru", "Ru", "Ru", "Ru", "Ru", "Ru", "Ru", "Ru", "Ru", "Ru", "Ru", "Ru", "Ru", "Ru", "Ru", "Ru", "Ru", "Ru", "Ru", "Ru", "Ru", "Ru", "Ru", "Ru", "Ru", "Ru", "Ru", "Ru", "Ru", "Ru", "Ru", "Ru", "Ru", "Ru", "Ru", "Ru", "Ru", "Cu", "Ru", "Ru", "Ru", "Ru", "Ru", "Ru", "Ru", "Ru", "Ru", "Ru", "Ru", "Ru", "Ru", "Ru", "Ru", "Ru", "Ru", "Ru", "Ru", "Ru", "Ru", "Ru"], "cell": [[8.5232, 0.0, 0.0], [0.0, 7.153318, 0.0], [1.70464, 0.0, 19.963102]], "positions": [[2.784636, 2.475719, 15.398406], [4.819795, 0.778248, 15.728785], [2.800933, 4.818075, 16.432473], [4.911173, 3.323097, 16.631998], [2.727933, 0.277093, 17.131181], [4.895613, 5.937173, 17.471511], [2.749994, 2.80295, 18.085231], [4.882397, 1.30053, 18.340277], [2.775276, 5.39818, 18.964027], [4.895147, 3.849372, 19.233843], [2.760952, 0.778223, 19.83571], [3.193776, 6.401075, 0.172335], [1.057497, 3.33361, 0.774442], [3.174122, 1.786239, 1.046186], [1.068475, 5.890209, 1.662841], [3.191066, 4.38346, 1.921151], [1.059687, 1.24467, 2.55191], [3.227545, 6.90614, 2.904129], [1.054572, 3.85957, 3.376163], [3.161906, 2.363928, 3.583271], [1.128037, 6.368886, 4.275558], [3.159877, 4.698513, 4.616024], [1.873711, 6.041821, 14.58793], [4.109623, 4.346028, 14.250788], [1.875821, 1.226645, 13.553207], [4.01553, 6.884704, 13.351697], [1.938057, 3.838315, 12.858899], [4.033557, 2.347116, 12.512101], [1.914282, 6.36264, 11.899522], [4.045906, 4.858942, 11.641361], [1.890188, 1.80406, 11.021716], [4.035087, 0.258849, 10.753698], [1.910317, 4.336687, 10.145414], [4.03223, 2.812763, 9.85183], [1.905297, 6.888692, 9.247695], [4.044834, 5.347216, 8.983449], [1.899841, 2.286289, 8.357997], [4.024108, 0.791992, 8.100514], [1.903543, 4.799393, 7.474159], [4.014745, 3.323499, 7.13761], [1.918131, 0.245746, 6.643942], [4.079705, 5.92582, 6.461978], [1.841981, 2.796315, 5.753242], [4.050061, 1.125764, 5.442929], [7.047872, 2.474913, 15.39535], [9.082301, 0.779845, 15.728538], [7.059656, 4.817216, 16.430772], [9.17321, 3.324103, 16.629487], [6.989133, 0.277011, 17.12795], [9.156923, 5.937465, 17.46397], [7.013089, 2.802037, 18.083366], [9.144307, 1.302232, 18.345887], [7.03446, 5.397267, 18.961441], [9.157055, 3.855106, 19.238067], [7.01335, 0.779077, 19.831676], [7.453972, 6.408577, 0.164094], [5.312818, 3.33216, 0.773546], [7.437452, 1.788165, 1.041307], [5.323822, 5.881252, 1.662605], [7.456115, 4.378994, 1.886622], [5.313232, 1.248777, 2.529209], [7.470031, 6.945847, 2.858045], [5.287498, 3.872235, 3.378749], [7.405973, 2.383326, 3.581464], [5.38967, 6.396923, 4.282977], [7.425947, 4.796386, 4.456536], [6.13875, 6.045257, 14.58665], [8.370486, 4.348677, 14.24969], [6.130886, 1.229381, 13.550807], [8.277384, 6.88896, 13.347979], [6.202603, 3.838071, 12.859927], [8.295668, 2.345046, 12.520319], [6.177993, 6.364211, 11.900283], [8.305897, 4.859406, 11.636111], [6.156066, 1.806419, 11.019022], [8.296442, 0.258561, 10.749316], [6.171186, 4.341239, 10.144291], [8.296268, 2.809081, 9.843238], [6.166234, 6.892104, 9.242979], [8.313489, 5.347242, 8.969091], [6.158312, 2.288521, 8.355614], [8.288169, 0.77431, 8.079755], [6.174837, 4.806058, 7.512032], [8.271709, 3.307384, 7.179613], [6.183128, 0.280346, 6.642937], [8.302411, 5.918903, 6.416171], [6.149599, 2.828105, 5.702122], [8.336544, 1.12291, 5.406917]]}}, {"cell": "clean (11-22) twin boundary", "k_mesh": [5, 5, 2], "energy_eV": -471251.61963105586, "stress_GPa": [[1.8758, 0.0, -0.0], [0.0, 1.0378, 0.0626], [-0.0, 0.0626, -0.0302]], "total_site_moment_bohr_magnetons": 0.0, "start_made_by": "relaxation in the learned potential PET-OMat", "start_angstrom": {"symbols": ["Ru", "Ru", "Ru", "Ru", "Ru", "Ru", "Ru", "Ru", "Ru", "Ru", "Ru", "Ru", "Ru", "Ru", "Ru", "Ru", "Ru", "Ru", "Ru", "Ru", "Ru", "Ru", "Ru", "Ru", "Ru", "Ru", "Ru", "Ru", "Ru", "Ru", "Ru", "Ru", "Ru", "Ru", "Ru", "Ru", "Ru", "Ru", "Ru", "Ru", "Ru", "Ru", "Ru", "Ru", "Ru", "Ru", "Ru", "Ru", "Ru", "Ru", "Ru", "Ru", "Ru", "Ru", "Ru", "Ru", "Ru", "Ru", "Ru", "Ru", "Ru", "Ru", "Ru", "Ru", "Ru", "Ru", "Ru", "Ru", "Ru", "Ru", "Ru", "Ru", "Ru", "Ru", "Ru", "Ru", "Ru", "Ru", "Ru", "Ru"], "cell": [[4.682946, 5.046903, -0.0], [-4.682946, 5.046903, -0.0], [0.0, -1.429956, 23.09771]], "positions": [[1.936356, 5.600171, 18.012226], [-1.932537, 3.076719, 18.012226], [-0.398132, -0.16113, 19.093845], [0.40195, 2.362321, 19.093845], [1.94678, 4.169196, 20.263036], [-1.942961, 1.645745, 20.263036], [-0.384989, 3.447389, 21.38852], [0.388808, 0.923937, 21.38852], [-2.73082, 2.715819, 22.542495], [2.734638, 5.239271, 22.542495], [-0.389347, 8.474634, 0.574299], [0.393165, 5.951182, 0.574299], [1.956483, 2.696162, 1.728274], [-1.952665, 5.219613, 1.728274], [-0.394693, 7.021257, 2.853759], [-4.284434, 4.497806, 2.853759], [-2.739604, 6.30468, 4.02295], [2.743423, 3.781229, 4.02295], [-0.405117, 5.590282, 5.104569], [0.408935, 8.113734, 5.104569], [-0.401537, 6.307587, 16.762403], [0.405355, 3.784136, 16.762403], [1.936608, 5.595296, 15.511534], [2.750156, 3.071845, 15.511534], [-0.398147, 4.881123, 14.43096], [0.401965, 2.357672, 14.43096], [1.9464, 4.161735, 13.259635], [-1.942581, 1.638284, 13.259635], [-0.386938, 3.440941, 12.138965], [0.390757, 5.964393, 12.138965], [1.954535, 2.702609, 10.977829], [2.73223, 5.22606, 10.977829], [-0.395073, 1.981815, 9.85716], [0.398891, 4.505266, 9.85716], [1.943326, 6.30933, 8.685835], [2.743438, 3.785878, 8.685835], [-0.404865, 5.595157, 7.605261], [0.408683, 3.071705, 7.605261], [1.939936, 4.882866, 6.354392], [-1.936118, 7.406317, 6.354392], [-2.74659, 5.600171, 18.012226], [2.750408, 3.076719, 18.012226], [-0.398132, 4.885773, 19.093845], [0.40195, 7.409224, 19.093845], [-2.736166, 4.169196, 20.263036], [-1.942961, 6.692647, 20.263036], [4.297956, 3.447389, 21.38852], [0.388808, 5.97084, 21.38852], [1.952126, 2.715819, 22.542495], [-1.948308, 5.239271, 22.542495], [-0.389347, 3.427731, 0.574299], [0.393165, 0.904279, 0.574299], [1.956483, 7.743064, 1.728274], [2.730281, 5.219613, 1.728274], [-0.394693, 1.974354, 2.853759], [0.398511, 4.497806, 2.853759], [1.943341, 6.30468, 4.02295], [-1.939523, 3.781229, 4.02295], [-0.405117, 0.54338, 5.104569], [0.408935, 3.066831, 5.104569], [-0.401537, 1.260684, 16.762403], [-4.277591, 3.784136, 16.762403], [-2.746338, 5.595296, 15.511534], [-1.93279, 3.071845, 15.511534], [-0.398147, -0.16578, 14.43096], [0.401965, 7.404574, 14.43096], [-2.736546, 4.161735, 13.259635], [-1.942581, 6.685187, 13.259635], [-0.386938, 8.487844, 12.138965], [0.390757, 0.91749, 12.138965], [-2.728411, 2.702609, 10.977829], [-1.950716, 5.22606, 10.977829], [-0.395073, 7.028718, 9.85716], [-4.284054, 4.505266, 9.85716], [-2.73962, 6.30933, 8.685835], [-1.939508, 3.785878, 8.685835], [-0.404865, 0.548254, 7.605261], [0.408683, 8.118608, 7.605261], [-2.743009, 4.882866, 6.354392], [-1.936118, 2.359414, 6.354392]]}, "relaxed_by_dft_angstrom": {"symbols": ["Ru", "Ru", "Ru", "Ru", "Ru", "Ru", "Ru", "Ru", "Ru", "Ru", "Ru", "Ru", "Ru", "Ru", "Ru", "Ru", "Ru", "Ru", "Ru", "Ru", "Ru", "Ru", "Ru", "Ru", "Ru", "Ru", "Ru", "Ru", "Ru", "Ru", "Ru", "Ru", "Ru", "Ru", "Ru", "Ru", "Ru", "Ru", "Ru", "Ru", "Ru", "Ru", "Ru", "Ru", "Ru", "Ru", "Ru", "Ru", "Ru", "Ru", "Ru", "Ru", "Ru", "Ru", "Ru", "Ru", "Ru", "Ru", "Ru", "Ru", "Ru", "Ru", "Ru", "Ru", "Ru", "Ru", "Ru", "Ru", "Ru", "Ru", "Ru", "Ru", "Ru", "Ru", "Ru", "Ru", "Ru", "Ru", "Ru", "Ru"], "cell": [[4.682946, 5.046903, 0.0], [-4.682946, 5.046903, 0.0], [0.0, -1.429956, 23.09771]], "positions": [[1.939258, 5.599033, 18.01309], [-1.93544, 3.075581, 18.01309], [-0.406529, -0.155664, 19.085657], [0.410347, 2.367787, 19.085657], [1.948109, 4.169616, 20.267463], [-1.94429, 1.646165, 20.267463], [-0.388038, 3.449269, 21.385978], [0.391856, 0.925818, 21.385978], [-2.73107, 2.711311, 22.546359], [2.734889, 5.234763, 22.546359], [-0.389597, 8.479142, 0.570435], [0.393416, 5.95569, 0.570435], [1.953435, 2.694281, 1.730817], [-1.949617, 5.217732, 1.730817], [-0.393364, 7.020837, 2.849332], [-4.285763, 4.497385, 2.849332], [-2.748002, 6.299214, 4.031138], [2.75182, 3.775763, 4.031138], [-0.402215, 5.59142, 5.103704], [0.406033, 8.114872, 5.103704], [-0.407131, 6.328487, 16.761617], [0.41095, 3.805036, 16.761617], [1.941139, 5.592477, 15.512982], [2.745625, 3.069026, 15.512982], [-0.407214, 4.881771, 14.439165], [0.411032, 2.35832, 14.439165], [1.949992, 4.158378, 13.253565], [-1.946174, 1.634926, 13.253565], [-0.389799, 3.446224, 12.144681], [0.393618, 5.969675, 12.144681], [1.951674, 2.697327, 10.972114], [2.735091, 5.220778, 10.972114], [-0.391481, 1.985172, 9.86323], [0.395299, 4.508624, 9.86323], [1.934259, 6.308682, 8.67763], [2.752505, 3.78523, 8.67763], [-0.400334, 5.597976, 7.603812], [0.404152, 3.074524, 7.603812], [1.934342, 4.861966, 6.355178], [-1.930523, 7.385417, 6.355178], [-2.743688, 5.599033, 18.01309], [2.747506, 3.075581, 18.01309], [-0.406529, 4.891239, 19.085657], [0.410347, 7.41469, 19.085657], [-2.734837, 4.169616, 20.267463], [-1.94429, 6.693068, 20.267463], [4.294908, 3.449269, 21.385978], [0.391856, 5.972721, 21.385978], [1.951876, 2.711311, 22.546359], [-1.948057, 5.234763, 22.546359], [-0.389597, 3.432239, 0.570435], [0.393416, 0.908787, 0.570435], [1.953435, 7.741184, 1.730817], [2.733329, 5.217732, 1.730817], [-0.393364, 1.973934, 2.849332], [0.397183, 4.497385, 2.849332], [1.934944, 6.299214, 4.031138], [-1.931126, 3.775763, 4.031138], [-0.402215, 0.544517, 5.103704], [0.406033, 3.067969, 5.103704], [-0.407131, 1.281584, 16.761617], [-4.271996, 3.805036, 16.761617], [-2.741807, 5.592477, 15.512982], [-1.937321, 3.069026, 15.512982], [-0.407214, -0.165132, 14.439165], [0.411032, 7.405223, 14.439165], [-2.732954, 4.158378, 13.253565], [-1.946174, 6.681829, 13.253565], [-0.389799, 8.493127, 12.144681], [0.393618, 0.922772, 12.144681], [-2.731272, 2.697327, 10.972114], [-1.947855, 5.220778, 10.972114], [-0.391481, 7.032075, 9.86323], [-4.287647, 4.508624, 9.86323], [-2.748687, 6.308682, 8.67763], [-1.930441, 3.78523, 8.67763], [-0.400334, 0.551073, 7.603812], [0.404152, 8.121427, 7.603812], [-2.748604, 4.861966, 6.355178], [-1.930523, 2.338514, 6.355178]]}}, {"cell": "(11-22) twin boundary with one Cu", "site": "in place of one Ru, 0.0 Å from site 1, with like sites only 2.50 Å apart, 11 neighbours at 2.52–2.77 Å and the next at 3.66", "energy_from_the_grain_eV": -0.274, "k_mesh": [5, 5, 2], "energy_eV": -471991.4303278341, "stress_GPa": [[2.2886, -0.0687, 0.0645], [-0.0687, 1.5019, 0.2043], [0.0645, 0.2043, 0.4007]], "total_site_moment_bohr_magnetons": 0.0, "start_made_by": "relaxation in the learned potential PET-OMat", "start_angstrom": {"symbols": ["Ru", "Ru", "Ru", "Ru", "Ru", "Ru", "Ru", "Ru", "Ru", "Ru", "Ru", "Ru", "Ru", "Ru", "Ru", "Ru", "Ru", "Ru", "Ru", "Ru", "Ru", "Ru", "Ru", "Ru", "Ru", "Ru", "Ru", "Ru", "Ru", "Ru", "Ru", "Ru", "Ru", "Ru", "Ru", "Ru", "Ru", "Ru", "Ru", "Ru", "Ru", "Ru", "Ru", "Ru", "Ru", "Ru", "Ru", "Ru", "Ru", "Ru", "Ru", "Ru", "Ru", "Ru", "Ru", "Ru", "Ru", "Ru", "Ru", "Ru", "Ru", "Ru", "Ru", "Ru", "Ru", "Ru", "Ru", "Ru", "Ru", "Ru", "Ru", "Ru", "Ru", "Ru", "Ru", "Ru", "Cu", "Ru", "Ru", "Ru"], "cell": [[4.682946, 5.046903, 0.0], [-4.682946, 5.046903, 0.0], [0.0, -1.429956, 23.09771]], "positions": [[1.942447, 5.601789, 18.017555], [-1.930835, 3.078672, 18.016797], [-0.402518, -0.152192, 19.091412], [0.414357, 2.370674, 19.089954], [1.952625, 4.173084, 20.273102], [-1.939945, 1.650031, 20.272883], [-0.383294, 3.453321, 21.392212], [0.396585, 0.929593, 21.393198], [-2.725305, 2.715726, 22.55474], [2.740185, 5.239051, 22.553665], [-0.383595, 8.483794, 0.579882], [0.39899, 5.960383, 0.577913], [1.962162, 2.698891, 1.739989], [-1.943032, 5.221826, 1.739987], [-0.384239, 7.024434, 2.8596], [-4.281149, 4.503469, 2.865612], [-2.73798, 6.304036, 4.039836], [2.762385, 3.783329, 4.042318], [-0.395471, 5.594366, 5.11061], [0.417172, 8.116813, 5.114306], [-0.404249, 6.329947, 16.763654], [0.41428, 3.80531, 16.764311], [1.943414, 5.59175, 15.515714], [2.747217, 3.069613, 15.515389], [-0.406257, 4.88322, 14.441989], [0.411516, 2.358501, 14.438783], [1.95163, 4.158515, 13.25187], [-1.946521, 1.632145, 13.255814], [-0.387324, 3.438025, 12.133347], [0.39296, 5.965756, 12.142599], [1.952234, 2.697383, 10.97222], [2.73455, 5.224458, 10.966591], [-0.401194, 1.995513, 9.885477], [0.396962, 4.502486, 9.859488], [1.921734, 6.32091, 8.685438], [2.758171, 3.771914, 8.683527], [-0.395121, 5.58887, 7.609052], [0.38603, 3.058902, 7.587471], [1.935777, 4.857851, 6.346829], [-1.922131, 7.382721, 6.370766], [-2.740716, 5.601741, 18.017133], [2.752335, 3.078716, 18.016694], [-0.402482, 4.894548, 19.091659], [0.41414, 7.417479, 19.089833], [-2.730549, 4.173009, 20.272943], [-1.939796, 6.696687, 20.272741], [4.299617, 3.453114, 21.393136], [0.396639, 5.976977, 21.393224], [1.957392, 2.715491, 22.553972], [-1.942667, 5.239304, 22.552875], [-0.38445, 3.436366, 0.578087], [0.39856, 0.914059, 0.580601], [1.958819, 7.750079, 1.741226], [2.738937, 5.222158, 1.739472], [-0.385012, 1.970251, 2.868717], [0.404244, 4.499647, 2.854182], [1.943954, 6.299944, 4.041569], [-1.925958, 3.778113, 4.031662], [-0.381599, 0.549371, 5.121713], [0.412181, 3.079095, 5.110314], [-0.404446, 1.282648, 16.765164], [-4.268818, 3.805977, 16.7646], [-2.739285, 5.593552, 15.514764], [-1.934678, 3.069512, 15.514789], [-0.405613, -0.165309, 14.439122], [0.413429, 7.404166, 14.44068], [-2.729568, 4.158172, 13.255626], [-1.944072, 6.683753, 13.250996], [-0.389864, 8.493582, 12.14388], [0.397382, 0.917591, 12.151486], [-2.732188, 2.700683, 10.974472], [-1.946589, 5.219814, 10.977937], [-0.391641, 7.020863, 9.848318], [-4.29797, 4.49212, 9.861004], [-2.726182, 6.317946, 8.690345], [-1.933168, 3.789426, 8.677291], [-0.389477, 0.568763, 7.637431], [0.401379, 8.128913, 7.614256], [-2.746072, 4.875354, 6.349649], [-1.922475, 2.33559, 6.354096]]}, "relaxed_by_dft_angstrom": {"symbols": ["Ru", "Ru", "Ru", "Ru", "Ru", "Ru", "Ru", "Ru", "Ru", "Ru", "Ru", "Ru", "Ru", "Ru", "Ru", "Ru", "Ru", "Ru", "Ru", "Ru", "Ru", "Ru", "Ru", "Ru", "Ru", "Ru", "Ru", "Ru", "Ru", "Ru", "Ru", "Ru", "Ru", "Ru", "Ru", "Ru", "Ru", "Ru", "Ru", "Ru", "Ru", "Ru", "Ru", "Ru", "Ru", "Ru", "Ru", "Ru", "Ru", "Ru", "Ru", "Ru", "Ru", "Ru", "Ru", "Ru", "Ru", "Ru", "Ru", "Ru", "Ru", "Ru", "Ru", "Ru", "Ru", "Ru", "Ru", "Ru", "Ru", "Ru", "Ru", "Ru", "Ru", "Ru", "Ru", "Ru", "Cu", "Ru", "Ru", "Ru"], "cell": [[4.682946, 5.046903, 0.0], [-4.682946, 5.046903, 0.0], [0.0, -1.429956, 23.09771]], "positions": [[1.944393, 5.601084, 18.015257], [-1.930924, 3.079057, 18.018188], [-0.402904, -0.153624, 19.090163], [0.415326, 2.370443, 19.091355], [1.954315, 4.172311, 20.27317], [-1.941644, 1.648922, 20.272158], [-0.382765, 3.453099, 21.391481], [0.397288, 0.929627, 21.392366], [-2.726048, 2.716228, 22.554918], [2.73983, 5.239091, 22.554453], [-0.381428, 8.483893, 0.578248], [0.398388, 5.959553, 0.5777], [1.962098, 2.698976, 1.738699], [-1.941689, 5.223407, 1.737829], [-0.387702, 7.026532, 2.85914], [-4.281598, 4.503261, 2.866837], [-2.733506, 6.31138, 4.040145], [2.764285, 3.786511, 4.039199], [-0.393338, 5.592181, 5.112269], [0.417992, 8.120541, 5.114197], [-0.404073, 6.328123, 16.763629], [0.413148, 3.80575, 16.765813], [1.943194, 5.591051, 15.514982], [2.747299, 3.068399, 15.514156], [-0.404842, 4.878116, 14.44669], [0.411497, 2.356583, 14.439318], [1.951165, 4.156068, 13.254087], [-1.94691, 1.62859, 13.257607], [-0.386696, 3.437689, 12.122519], [0.391577, 5.962873, 12.140545], [1.95115, 2.694944, 10.975467], [2.734279, 5.229978, 10.970753], [-0.401689, 1.99085, 9.877338], [0.399128, 4.498445, 9.855036], [1.929593, 6.317987, 8.688748], [2.758378, 3.763003, 8.691731], [-0.392012, 5.584495, 7.602403], [0.38395, 3.056547, 7.578588], [1.950624, 4.867844, 6.355039], [-1.922105, 7.390645, 6.372236], [-2.740065, 5.599837, 18.015833], [2.7511, 3.077179, 18.015637], [-0.402156, 4.893143, 19.093083], [0.414707, 7.416422, 19.089753], [-2.729582, 4.173598, 20.273996], [-1.940774, 6.695519, 20.272893], [4.300449, 3.452459, 21.392317], [0.397357, 5.976615, 21.394295], [1.956515, 2.71566, 22.55402], [-1.94207, 5.239405, 22.552495], [-0.385967, 3.434227, 0.574412], [0.397729, 0.915583, 0.582458], [1.960511, 7.753882, 1.744401], [2.739056, 5.218431, 1.738004], [-0.38454, 1.970517, 2.872319], [0.404258, 4.502428, 2.853236], [1.939402, 6.303621, 4.040817], [-1.924012, 3.781723, 4.034567], [-0.385663, 0.551138, 5.117303], [0.412503, 3.084066, 5.109038], [-0.402626, 1.282146, 16.766825], [-4.270146, 3.803654, 16.766641], [-2.740417, 5.592023, 15.513984], [-1.935389, 3.069151, 15.515449], [-0.406414, -0.161393, 14.435292], [0.413045, 7.405318, 14.441328], [-2.731446, 4.157314, 13.256404], [-1.94424, 6.686557, 13.251221], [-0.389884, 8.490967, 12.146754], [0.399168, 0.915432, 12.149144], [-2.732098, 2.6958, 10.9827], [-1.948024, 5.218635, 10.978507], [-0.392866, 7.024189, 9.841495], [-4.300117, 4.492276, 9.857105], [-2.723485, 6.322962, 8.698217], [-1.939458, 3.798357, 8.675463], [-0.395349, 0.561709, 7.63836], [0.404527, 8.121995, 7.619485], [-2.757553, 4.878803, 6.3485], [-1.926115, 2.342341, 6.355352]]}}, {"cell": "(11-22) twin boundary with one Cu", "site": "in place of one Ru, 0.0 Å from site 3, with like sites only 2.65 Å apart, 12 neighbours at 2.60–2.76 Å and the next at 3.77", "energy_from_the_grain_eV": -0.245, "k_mesh": [5, 5, 2], "energy_eV": -471991.40172444587, "stress_GPa": [[2.0885, 0.0344, 0.0052], [0.0344, 1.376, 0.0712], [0.0052, 0.0712, 0.3414]], "total_site_moment_bohr_magnetons": 0.0, "start_made_by": "relaxation in the learned potential PET-OMat", "start_angstrom": {"symbols": ["Ru", "Ru", "Ru", "Ru", "Ru", "Ru", "Ru", "Ru", "Ru", "Ru", "Ru", "Ru", "Ru", "Ru", "Ru", "Ru", "Ru", "Ru", "Ru", "Ru", "Ru", "Ru", "Ru", "Ru", "Ru", "Ru", "Ru", "Ru", "Ru", "Ru", "Ru", "Ru", "Ru", "Ru", "Ru", "Ru", "Ru", "Ru", "Ru", "Ru", "Ru", "Ru", "Ru", "Ru", "Ru", "Ru", "Ru", "Ru", "Ru", "Ru", "Ru", "Ru", "Ru", "Ru", "Ru", "Ru", "Ru", "Ru", "Ru", "Ru", "Ru", "Cu", "Ru", "Ru", "Ru", "Ru", "Ru", "Ru", "Ru", "Ru", "Ru", "Ru", "Ru", "Ru", "Ru", "Ru", "Ru", "Ru", "Ru", "Ru"], "cell": [[4.682946, 5.046903, 0.0], [-4.682946, 5.046903, 0.0], [0.0, -1.429956, 23.09771]], "positions": [[1.945062, 5.598341, 18.023541], [-1.919536, 3.077269, 18.023039], [-0.39858, -0.138897, 19.086882], [0.415862, 2.374733, 19.072204], [1.949816, 4.171195, 20.271949], [-1.938735, 1.645614, 20.272297], [-0.382564, 3.454604, 21.385922], [0.39703, 0.930011, 21.387287], [-2.726682, 2.71705, 22.549341], [2.735268, 5.238153, 22.549695], [-0.385248, 8.482438, 0.570535], [0.397381, 5.958077, 0.574196], [1.95686, 2.697402, 1.733761], [-1.946672, 5.221478, 1.734055], [-0.390642, 7.024341, 2.852749], [-4.283019, 4.500481, 2.852662], [-2.745309, 6.302462, 4.035196], [2.754684, 3.778938, 4.035517], [-0.398415, 5.594504, 5.108585], [0.40849, 8.117744, 5.108866], [-0.380966, 6.320046, 16.765377], [0.414993, 3.811562, 16.766201], [1.947586, 5.59028, 15.51314], [2.733567, 3.059138, 15.528631], [-0.401473, 4.885128, 14.444928], [0.414911, 2.363233, 14.462469], [1.950897, 4.158238, 13.258701], [-1.941023, 1.631805, 13.258329], [-0.384401, 3.449957, 12.154592], [0.396437, 5.979563, 12.163982], [1.953887, 2.696387, 10.98131], [2.734911, 5.222737, 10.978824], [-0.389009, 1.987804, 9.870467], [0.398752, 4.508907, 9.869423], [1.936735, 6.310221, 8.684338], [2.755445, 3.786824, 8.684632], [-0.397534, 5.60049, 7.61084], [0.407153, 3.076781, 7.6101], [1.937515, 4.864393, 6.360207], [-1.927592, 7.386853, 6.360914], [-2.746497, 5.602807, 18.01215], [2.736354, 3.06736, 18.006226], [-0.399993, 4.896624, 19.090082], [0.420262, 7.409866, 19.099243], [-2.730129, 4.167065, 20.265323], [-1.942535, 6.693367, 20.268601], [4.294365, 3.456205, 21.390772], [0.395305, 5.984395, 21.376936], [1.954597, 2.711609, 22.546592], [-1.944926, 5.238334, 22.544887], [-0.386959, 3.436168, 0.572511], [0.396436, 0.912904, 0.571792], [1.956079, 7.744491, 1.733857], [2.735991, 5.220871, 1.733504], [-0.390377, 1.976965, 2.852919], [0.399782, 4.50036, 2.852215], [1.93776, 6.302279, 4.035319], [-1.928407, 3.779134, 4.035594], [-0.398655, 0.547528, 5.108396], [0.408408, 3.070973, 5.108969], [-0.404053, 1.283947, 16.766492], [-4.257377, 3.768345, 16.767289], [-2.744999, 5.595376, 15.523588], [-1.923916, 3.067972, 15.513999], [-0.3987, -0.151358, 14.448724], [0.420816, 7.398391, 14.434732], [-2.728705, 4.154396, 13.265513], [-1.94521, 6.679765, 13.26155], [-0.390852, 8.498921, 12.149417], [0.398366, 0.925141, 12.153842], [-2.727336, 2.701954, 10.978955], [-1.944995, 5.222473, 10.983614], [-0.387342, 7.034114, 9.872416], [-4.285171, 4.510466, 9.871582], [-2.745617, 6.310111, 8.684832], [-1.927331, 3.787269, 8.683988], [-0.397252, 0.553227, 7.610552], [0.407156, 8.123538, 7.609703], [-2.745648, 4.864411, 6.360682], [-1.927646, 2.340096, 6.360519]]}, "relaxed_by_dft_angstrom": {"symbols": ["Ru", "Ru", "Ru", "Ru", "Ru", "Ru", "Ru", "Ru", "Ru", "Ru", "Ru", "Ru", "Ru", "Ru", "Ru", "Ru", "Ru", "Ru", "Ru", "Ru", "Ru", "Ru", "Ru", "Ru", "Ru", "Ru", "Ru", "Ru", "Ru", "Ru", "Ru", "Ru", "Ru", "Ru", "Ru", "Ru", "Ru", "Ru", "Ru", "Ru", "Ru", "Ru", "Ru", "Ru", "Ru", "Ru", "Ru", "Ru", "Ru", "Ru", "Ru", "Ru", "Ru", "Ru", "Ru", "Ru", "Ru", "Ru", "Ru", "Ru", "Ru", "Cu", "Ru", "Ru", "Ru", "Ru", "Ru", "Ru", "Ru", "Ru", "Ru", "Ru", "Ru", "Ru", "Ru", "Ru", "Ru", "Ru", "Ru", "Ru"], "cell": [[4.682946, 5.046903, 0.0], [-4.682946, 5.046903, 0.0], [0.0, -1.429956, 23.09771]], "positions": [[1.946934, 5.598755, 18.018476], [-1.922203, 3.07168, 18.018318], [-0.398224, -0.136432, 19.088872], [0.412866, 2.369702, 19.060826], [1.949957, 4.167523, 20.269401], [-1.944184, 1.64546, 20.275529], [-0.381891, 3.453357, 21.38397], [0.398109, 0.926104, 21.389858], [-2.726377, 2.719141, 22.550128], [2.73613, 5.23792, 22.547837], [-0.3856, 8.483418, 0.572422], [0.396482, 5.959935, 0.578442], [1.956255, 2.698649, 1.732694], [-1.947937, 5.221153, 1.733741], [-0.390586, 7.024089, 2.85215], [-4.283989, 4.500177, 2.853508], [-2.745953, 6.300244, 4.033612], [2.753669, 3.777773, 4.035567], [-0.399198, 5.593305, 5.110398], [0.408169, 8.11683, 5.109026], [-0.376671, 6.331122, 16.766433], [0.408145, 3.814444, 16.766248], [1.949551, 5.592116, 15.517061], [2.738107, 3.065179, 15.527606], [-0.40178, 4.883287, 14.444845], [0.415198, 2.360362, 14.47411], [1.95137, 4.155666, 13.260668], [-1.944763, 1.63279, 13.254953], [-0.383296, 3.449467, 12.15651], [0.396071, 5.978253, 12.169618], [1.952255, 2.694755, 10.982257], [2.735421, 5.223985, 10.980061], [-0.389537, 1.987867, 9.869648], [0.39892, 4.512159, 9.866416], [1.936131, 6.308932, 8.685959], [2.756383, 3.787978, 8.687055], [-0.399389, 5.599804, 7.610699], [0.406094, 3.076894, 7.610531], [1.938548, 4.86526, 6.360152], [-1.929303, 7.388491, 6.360423], [-2.738449, 5.602027, 18.016601], [2.739303, 3.072034, 18.007643], [-0.400848, 4.893649, 19.089448], [0.412743, 7.410886, 19.099462], [-2.730182, 4.162887, 20.262081], [-1.940178, 6.693607, 20.270163], [4.295148, 3.455537, 21.388485], [0.393612, 5.982272, 21.369487], [1.951711, 2.709828, 22.547403], [-1.945864, 5.241219, 22.543762], [-0.387895, 3.435868, 0.57386], [0.39651, 0.909461, 0.568069], [1.956186, 7.742379, 1.732681], [2.7372, 5.221728, 1.732992], [-0.389034, 1.977947, 2.852595], [0.39892, 4.501237, 2.852141], [1.938274, 6.303078, 4.035543], [-1.927829, 3.779809, 4.035464], [-0.400926, 0.547436, 5.108081], [0.40956, 3.070364, 5.108704], [-0.392427, 1.27831, 16.766857], [-4.266571, 3.763714, 16.767473], [-2.735875, 5.594432, 15.519466], [-1.92282, 3.064581, 15.515888], [-0.39762, -0.145645, 14.446669], [0.414567, 7.401858, 14.434513], [-2.72814, 4.151527, 13.268099], [-1.940993, 6.682885, 13.260615], [-0.389334, 8.497855, 12.151355], [0.399579, 0.921681, 12.149704], [-2.726265, 2.70588, 10.977725], [-1.944891, 5.227884, 10.984787], [-0.387164, 7.037263, 9.87149], [-4.285133, 4.51025, 9.875669], [-2.746007, 6.31185, 8.685872], [-1.928529, 3.786686, 8.685246], [-0.396816, 0.552384, 7.609054], [0.407028, 8.123032, 7.610058], [-2.745115, 4.864949, 6.361762], [-1.928431, 2.341921, 6.360564]]}}, {"cell": "(11-22) twin boundary with one Cu", "site": "in place of one Ru, 0.0 Å from site 4, with like sites only 2.63 Å apart, 12 neighbours at 2.63–2.75 Å and the next at 3.71", "energy_from_the_grain_eV": -0.157, "k_mesh": [5, 5, 2], "energy_eV": -471991.3143252379, "stress_GPa": [[2.2988, -0.0208, 0.0165], [-0.0208, 1.4328, 0.1068], [0.0165, 0.1068, 0.362]], "total_site_moment_bohr_magnetons": 0.0, "start_made_by": "relaxation in the learned potential PET-OMat", "start_angstrom": {"symbols": ["Ru", "Ru", "Ru", "Ru", "Ru", "Ru", "Ru", "Ru", "Ru", "Ru", "Ru", "Ru", "Ru", "Ru", "Ru", "Ru", "Ru", "Ru", "Ru", "Ru", "Ru", "Ru", "Ru", "Ru", "Ru", "Ru", "Ru", "Ru", "Ru", "Ru", "Ru", "Ru", "Ru", "Ru", "Ru", "Ru", "Ru", "Ru", "Ru", "Ru", "Ru", "Ru", "Ru", "Ru", "Ru", "Ru", "Ru", "Ru", "Ru", "Ru", "Ru", "Ru", "Ru", "Ru", "Ru", "Ru", "Ru", "Ru", "Ru", "Ru", "Ru", "Ru", "Ru", "Ru", "Ru", "Ru", "Ru", "Ru", "Ru", "Ru", "Ru", "Ru", "Ru", "Cu", "Ru", "Ru", "Ru", "Ru", "Ru", "Ru"], "cell": [[4.682946, 5.046903, 0.0], [-4.682946, 5.046903, 0.0], [0.0, -1.429956, 23.09771]], "positions": [[1.942021, 5.599818, 18.015561], [-1.930677, 3.075526, 18.013973], [-0.403851, -0.154932, 19.089502], [0.412989, 2.367601, 19.088345], [1.951104, 4.169795, 20.271942], [-1.94133, 1.64622, 20.271302], [-0.38515, 3.44899, 21.391405], [0.394633, 0.925529, 21.391507], [-2.727668, 2.711067, 22.552472], [2.73772, 5.23429, 22.552472], [-0.386173, 8.478805, 0.578727], [0.396429, 5.955143, 0.577786], [1.957469, 2.693552, 1.738718], [-1.947212, 5.216831, 1.738629], [-0.389331, 7.018989, 2.860095], [-4.283125, 4.495959, 2.864475], [-2.743491, 6.300406, 4.039512], [2.755101, 3.775772, 4.040878], [-0.397211, 5.588194, 5.11175], [0.412046, 8.109218, 5.126176], [-0.404676, 6.328433, 16.763143], [0.413341, 3.805673, 16.765214], [1.941728, 5.5976, 15.510443], [2.745888, 3.071492, 15.516217], [-0.402747, 4.8801, 14.436649], [0.412308, 2.350161, 14.425485], [1.951876, 4.160387, 13.257795], [-1.94233, 1.638934, 13.254182], [-0.386281, 3.447477, 12.144193], [0.398066, 5.96558, 12.130809], [1.95638, 2.704704, 10.969549], [2.728777, 5.226968, 10.977296], [-0.381132, 2.00526, 9.854514], [0.396433, 4.515401, 9.865463], [1.937026, 6.317259, 8.685133], [2.74512, 3.794251, 8.682659], [-0.388871, 5.619084, 7.607321], [0.409456, 3.091413, 7.623106], [1.932173, 4.865709, 6.353947], [-1.930152, 7.385603, 6.359365], [-2.741724, 5.599023, 18.01647], [2.750027, 3.076284, 18.015607], [-0.403222, 4.892037, 19.089303], [0.413233, 7.414844, 19.088514], [-2.731528, 4.169095, 20.271318], [-1.941175, 6.692911, 20.271688], [4.297685, 3.448986, 21.391337], [0.394546, 5.972776, 21.391472], [1.954978, 2.710981, 22.552321], [-1.944875, 5.234542, 22.552311], [-0.386288, 3.431355, 0.578166], [0.397018, 0.908058, 0.577129], [1.956146, 7.740794, 1.738861], [2.736408, 5.217496, 1.737731], [-0.390356, 1.971698, 2.857641], [0.401066, 4.494502, 2.857673], [1.939332, 6.298479, 4.039095], [-1.928454, 3.77467, 4.03911], [-0.39905, 0.541635, 5.11995], [0.407354, 3.065205, 5.114514], [-0.404087, 1.281986, 16.759877], [-4.268533, 3.804567, 16.760657], [-2.737148, 5.591803, 15.515043], [-1.935104, 3.071169, 15.511594], [-0.407353, -0.167099, 14.442116], [0.413463, 7.406836, 14.43921], [-2.73088, 4.165103, 13.249142], [-1.944195, 6.684714, 13.256993], [-0.3831, 8.474969, 12.150141], [0.401922, 0.933954, 12.154544], [-2.739787, 2.692853, 10.978975], [-1.934138, 5.231413, 10.982029], [-0.382693, 7.03095, 9.875457], [-4.277776, 4.524326, 9.889727], [-2.751625, 6.325643, 8.671224], [-1.906781, 3.787801, 8.669432], [-0.385015, 0.547577, 7.619698], [0.412833, 8.159528, 7.617021], [-2.739252, 4.860134, 6.36235], [-1.921651, 2.332284, 6.360411]]}, "relaxed_by_dft_angstrom": {"symbols": ["Ru", "Ru", "Ru", "Ru", "Ru", "Ru", "Ru", "Ru", "Ru", "Ru", "Ru", "Ru", "Ru", "Ru", "Ru", "Ru", "Ru", "Ru", "Ru", "Ru", "Ru", "Ru", "Ru", "Ru", "Ru", "Ru", "Ru", "Ru", "Ru", "Ru", "Ru", "Ru", "Ru", "Ru", "Ru", "Ru", "Ru", "Ru", "Ru", "Ru", "Ru", "Ru", "Ru", "Ru", "Ru", "Ru", "Ru", "Ru", "Ru", "Ru", "Ru", "Ru", "Ru", "Ru", "Ru", "Ru", "Ru", "Ru", "Ru", "Ru", "Ru", "Ru", "Ru", "Ru", "Ru", "Ru", "Ru", "Ru", "Ru", "Ru", "Ru", "Ru", "Ru", "Cu", "Ru", "Ru", "Ru", "Ru", "Ru", "Ru"], "cell": [[4.682946, 5.046903, 0.0], [-4.682946, 5.046903, 0.0], [0.0, -1.429956, 23.09771]], "positions": [[1.942501, 5.601432, 18.014881], [-1.928854, 3.075814, 18.013974], [-0.403312, -0.155028, 19.087853], [0.41305, 2.367979, 19.089113], [1.952937, 4.170278, 20.271719], [-1.941567, 1.647218, 20.272985], [-0.384311, 3.449178, 21.389847], [0.395154, 0.926062, 21.391607], [-2.726617, 2.713184, 22.553028], [2.737875, 5.234938, 22.551892], [-0.385812, 8.480388, 0.578376], [0.396736, 5.955942, 0.575722], [1.958585, 2.695699, 1.738087], [-1.947711, 5.217135, 1.737319], [-0.386929, 7.021059, 2.855682], [-4.285888, 4.499749, 2.864971], [-2.742768, 6.302769, 4.035066], [2.755911, 3.776374, 4.039178], [-0.397344, 5.591795, 5.110082], [0.411196, 8.111558, 5.128976], [-0.403566, 6.326504, 16.76495], [0.411775, 3.804071, 16.771277], [1.939063, 5.598384, 15.510048], [2.745842, 3.068759, 15.516276], [-0.403607, 4.877391, 14.438544], [0.413217, 2.353444, 14.417326], [1.95109, 4.161979, 13.258178], [-1.941309, 1.634475, 13.259354], [-0.389365, 3.441155, 12.14472], [0.393639, 5.964092, 12.123424], [1.959141, 2.706022, 10.970015], [2.733135, 5.223918, 10.979769], [-0.381026, 2.000721, 9.847212], [0.394929, 4.514007, 9.866729], [1.936871, 6.312534, 8.684724], [2.751496, 3.792018, 8.686535], [-0.391391, 5.617201, 7.599994], [0.413991, 3.090527, 7.618886], [1.934634, 4.869398, 6.348345], [-1.929608, 7.390979, 6.351963], [-2.74054, 5.599737, 18.015995], [2.748774, 3.076978, 18.013806], [-0.401778, 4.892391, 19.089544], [0.413323, 7.415945, 19.09204], [-2.730205, 4.168537, 20.270982], [-1.941539, 6.692661, 20.272229], [4.298653, 3.44936, 21.391134], [0.395758, 5.974183, 21.391263], [1.955225, 2.712259, 22.552478], [-1.943744, 5.235837, 22.551507], [-0.385161, 3.432321, 0.578251], [0.397273, 0.909238, 0.577711], [1.955525, 7.741878, 1.738483], [2.737214, 5.22139, 1.737279], [-0.38904, 1.974253, 2.854411], [0.400589, 4.497998, 2.85849], [1.940004, 6.299801, 4.038439], [-1.928286, 3.778046, 4.035899], [-0.397876, 0.544396, 5.125698], [0.404415, 3.070409, 5.111739], [-0.402598, 1.278984, 16.764758], [-4.270713, 3.806663, 16.761002], [-2.736235, 5.586606, 15.516647], [-1.937651, 3.068478, 15.513652], [-0.409986, -0.170632, 14.44274], [0.415674, 7.406152, 14.441612], [-2.732159, 4.167432, 13.247199], [-1.944017, 6.679931, 13.264189], [-0.386154, 8.468549, 12.148749], [0.399169, 0.930474, 12.149637], [-2.740346, 2.687436, 10.989751], [-1.940662, 5.224647, 10.982402], [-0.385227, 7.026657, 9.879862], [-4.275197, 4.517976, 9.889059], [-2.751537, 6.331701, 8.669044], [-1.911905, 3.791592, 8.675589], [-0.387543, 0.543543, 7.628116], [0.410661, 8.159979, 7.621644], [-2.740337, 4.861561, 6.362407], [-1.916709, 2.337696, 6.359499]]}}, {"cell": "clean Σ7(0001) twist boundary", "k_mesh": [5, 5, 1], "energy_eV": -494812.4085025816, "stress_GPa": [[0.6578, 0.0154, 0.0758], [0.0154, 0.58, 0.4806], [0.0758, 0.4806, -0.583]], "total_site_moment_bohr_magnetons": 0.0, "start_made_by": "relaxation in the learned potential PET-OMat", "start_angstrom": {"symbols": ["Ru", "Ru", "Ru", "Ru", "Ru", "Ru", "Ru", "Ru", "Ru", "Ru", "Ru", "Ru", "Ru", "Ru", "Ru", "Ru", "Ru", "Ru", "Ru", "Ru", "Ru", "Ru", "Ru", "Ru", "Ru", "Ru", "Ru", "Ru", "Ru", "Ru", "Ru", "Ru", "Ru", "Ru", "Ru", "Ru", "Ru", "Ru", "Ru", "Ru", "Ru", "Ru", "Ru", "Ru", "Ru", "Ru", "Ru", "Ru", "Ru", "Ru", "Ru", "Ru", "Ru", "Ru", "Ru", "Ru", "Ru", "Ru", "Ru", "Ru", "Ru", "Ru", "Ru", "Ru", "Ru", "Ru", "Ru", "Ru", "Ru", "Ru", "Ru", "Ru", "Ru", "Ru", "Ru", "Ru", "Ru", "Ru", "Ru", "Ru", "Ru", "Ru", "Ru", "Ru"], "cell": [[6.75925, 2.341473, 0.0], [1.35185, 7.024419, 0.0], [0.225308, 2.809767, 25.827049]], "positions": [[0.902868, 3.211576, 22.634739], [6.273424, 4.771866, 20.570507], [2.272997, 5.568204, 22.641307], [0.995891, 4.755861, 20.528429], [3.634771, 7.895809, 22.659712], [2.262351, 7.191777, 20.583], [4.953037, 10.230827, 22.644286], [3.587868, 9.466134, 20.482817], [4.951775, 5.563034, 22.679891], [3.578474, 4.743721, 20.551294], [6.321469, 7.865378, 22.657082], [4.992962, 7.099325, 20.512741], [7.659033, 10.244788, 22.645814], [6.302421, 9.418321, 20.603267], [0.686711, 0.401295, 1.081702], [7.665914, 11.79725, 24.779835], [2.037118, 2.747386, 1.080806], [0.915997, 4.772589, 24.774962], [3.38613, 5.085299, 1.077103], [2.259016, 7.119687, 24.779676], [4.741876, 7.427949, 1.081066], [3.609691, 9.457248, 24.762253], [4.742724, 2.742212, 1.099537], [3.611227, 4.769961, 24.778631], [6.094287, 5.078427, 1.082655], [4.96678, 7.113478, 24.78574], [7.437415, 7.425723, 1.085965], [6.316775, 9.451075, 24.780367], [2.073836, 7.429092, 5.292091], [7.447708, 8.988986, 3.225661], [2.058842, 2.777042, 5.256673], [0.695641, 1.953935, 3.215358], [3.355308, 5.101786, 5.345286], [2.030174, 4.332796, 3.208727], [4.771797, 7.448068, 5.310386], [3.399852, 6.637977, 3.18046], [4.764372, 2.740607, 5.386003], [3.401707, 1.964692, 3.215275], [6.095573, 5.000514, 5.281654], [4.718445, 4.304192, 3.206577], [7.356886, 7.44464, 5.325313], [6.078654, 6.628881, 3.219114], [1.527866, 5.028132, 16.110754], [6.664718, 7.181141, 18.223745], [4.035603, 4.066397, 16.116173], [2.498455, 3.848061, 18.25843], [7.931295, 10.066205, 16.132493], [6.378504, 9.893301, 18.171444], [3.668701, 6.715937, 16.137154], [2.118374, 6.446765, 18.192878], [6.184978, 5.710265, 16.138042], [4.672639, 5.524188, 18.300774], [3.288831, 9.412189, 16.096887], [0.430285, 2.116533, 18.216664], [5.777623, 8.407314, 16.131516], [4.251338, 8.155354, 18.227038], [1.547048, 5.052375, 11.862162], [6.749485, 7.171768, 13.999498], [4.0543, 4.053639, 11.860983], [2.508498, 3.827598, 13.985798], [7.913766, 10.072383, 11.869683], [6.371462, 9.851587, 13.999765], [3.662779, 6.722991, 11.852136], [2.12053, 6.497933, 13.99763], [6.176185, 5.726581, 11.863688], [4.634583, 5.501326, 14.008517], [1.924368, 2.37216, 11.861516], [0.383234, 2.151433, 13.992624], [5.788143, 8.395804, 11.874574], [4.242523, 8.169536, 14.001038], [1.635983, 5.043784, 7.643166], [6.769664, 7.19568, 9.746989], [4.04586, 4.058929, 7.639888], [2.518893, 3.815795, 9.731402], [7.87046, 10.105978, 7.635613], [5.010824, 2.811502, 9.765272], [3.630803, 6.701983, 7.554616], [2.112703, 6.516207, 9.725546], [6.170389, 5.782035, 7.66414], [4.627182, 5.50647, 9.725727], [1.912656, 2.330351, 7.690208], [0.361871, 2.15711, 9.729363], [5.796156, 8.373907, 7.608014], [4.259148, 8.157594, 9.742872]]}, "relaxed_by_dft_angstrom": {"symbols": ["Ru", "Ru", "Ru", "Ru", "Ru", "Ru", "Ru", "Ru", "Ru", "Ru", "Ru", "Ru", "Ru", "Ru", "Ru", "Ru", "Ru", "Ru", "Ru", "Ru", "Ru", "Ru", "Ru", "Ru", "Ru", "Ru", "Ru", "Ru", "Ru", "Ru", "Ru", "Ru", "Ru", "Ru", "Ru", "Ru", "Ru", "Ru", "Ru", "Ru", "Ru", "Ru", "Ru", "Ru", "Ru", "Ru", "Ru", "Ru", "Ru", "Ru", "Ru", "Ru", "Ru", "Ru", "Ru", "Ru", "Ru", "Ru", "Ru", "Ru", "Ru", "Ru", "Ru", "Ru", "Ru", "Ru", "Ru", "Ru", "Ru", "Ru", "Ru", "Ru", "Ru", "Ru", "Ru", "Ru", "Ru", "Ru", "Ru", "Ru", "Ru", "Ru", "Ru", "Ru"], "cell": [[6.75925, 2.341473, 0.0], [1.35185, 7.024419, 0.0], [0.225308, 2.809767, 25.827049]], "positions": [[0.908792, 3.205476, 22.630252], [6.289533, 4.764894, 20.567296], [2.272858, 5.557547, 22.635755], [0.986373, 4.737231, 20.539075], [3.629604, 7.889319, 22.662644], [2.272736, 7.161603, 20.574546], [4.957556, 10.221301, 22.638516], [3.597254, 9.46409, 20.501941], [4.958827, 5.553173, 22.67764], [3.583399, 4.739599, 20.54551], [6.322589, 7.866634, 22.65319], [4.987436, 7.086538, 20.51908], [7.662405, 10.235023, 22.640287], [6.300674, 9.409823, 20.586335], [0.688528, 0.401273, 1.095444], [7.66629, 11.79822, 24.766783], [2.039298, 2.750667, 1.087625], [0.918363, 4.769259, 24.771678], [3.388663, 5.08893, 1.098839], [2.262864, 7.117142, 24.771539], [4.740085, 7.43395, 1.097937], [3.609862, 9.453592, 24.751876], [4.745325, 2.746498, 1.110454], [3.615456, 4.765013, 24.762643], [6.093595, 5.081548, 1.091955], [4.967098, 7.110065, 24.763826], [7.437149, 7.429977, 1.088748], [6.317033, 9.448626, 24.774463], [2.062757, 7.436791, 5.297872], [7.445714, 8.995305, 3.231039], [2.064392, 2.788939, 5.275507], [0.695929, 1.963811, 3.220875], [3.366294, 5.114991, 5.339251], [2.032436, 4.332841, 3.21257], [4.76922, 7.453279, 5.315918], [3.395908, 6.647746, 3.182224], [4.759841, 2.743291, 5.36512], [3.399234, 1.97564, 3.221279], [6.088373, 5.031912, 5.288662], [4.727035, 4.310366, 3.203161], [7.369325, 7.462649, 5.316503], [6.082201, 6.64078, 3.224191], [1.530126, 5.043136, 16.115482], [6.673588, 7.184978, 18.225622], [4.039669, 4.070057, 16.118487], [2.489797, 3.851593, 18.252466], [7.925754, 10.073951, 16.134712], [6.375124, 9.906801, 18.189666], [3.66809, 6.725406, 16.140739], [2.125283, 6.468551, 18.201953], [6.18271, 5.722132, 16.143165], [4.661313, 5.544233, 18.273199], [3.285354, 9.416169, 16.100107], [0.416734, 2.141605, 18.21412], [5.780229, 8.416187, 16.133762], [4.257736, 8.169572, 18.232619], [1.549224, 5.049625, 11.85374], [6.744457, 7.173854, 14.006943], [4.054473, 4.050647, 11.844917], [2.507241, 3.82872, 14.003605], [7.910844, 10.067573, 11.860994], [6.368734, 9.854477, 14.011397], [3.661501, 6.720672, 11.840802], [2.120823, 6.497823, 14.005657], [6.172593, 5.725614, 11.855891], [4.633011, 5.502563, 14.019895], [1.923936, 2.368489, 11.849815], [0.383732, 2.155296, 13.99988], [5.786143, 8.393932, 11.855855], [4.23963, 8.171379, 14.016644], [1.622238, 5.03875, 7.640122], [6.764555, 7.179211, 9.741753], [4.036976, 4.044691, 7.632622], [2.513121, 3.805672, 9.728886], [7.878681, 10.081303, 7.640669], [5.010843, 2.807336, 9.762901], [3.637635, 6.68282, 7.584277], [2.112224, 6.502581, 9.719521], [6.159208, 5.759993, 7.656279], [4.624528, 5.495915, 9.721134], [1.912095, 2.314523, 7.671173], [0.364678, 2.149043, 9.725783], [5.803502, 8.370088, 7.613211], [4.252063, 8.153317, 9.739669]]}}, {"cell": "Σ7(0001) twist boundary with one Cu", "site": "in place of one Ru, with the grains slid, 10 neighbours at 2.45–2.78 Å and the next at 3.33", "energy_from_the_grain_eV": -0.694, "k_mesh": [5, 5, 1], "energy_eV": -495552.63965217036, "stress_GPa": [[0.9823, 0.0061, 0.0943], [0.0061, 0.8902, 0.1733], [0.0943, 0.1733, -0.1487]], "total_site_moment_bohr_magnetons": 0.0, "start_made_by": "relaxation in the learned potential PET-OMat", "start_angstrom": {"symbols": ["Ru", "Ru", "Ru", "Ru", "Ru", "Ru", "Ru", "Ru", "Ru", "Ru", "Ru", "Ru", "Ru", "Ru", "Ru", "Ru", "Ru", "Ru", "Ru", "Ru", "Ru", "Ru", "Ru", "Ru", "Ru", "Ru", "Ru", "Ru", "Ru", "Ru", "Ru", "Ru", "Ru", "Ru", "Ru", "Ru", "Ru", "Ru", "Ru", "Ru", "Ru", "Ru", "Ru", "Ru", "Ru", "Ru", "Ru", "Ru", "Ru", "Ru", "Ru", "Cu", "Ru", "Ru", "Ru", "Ru", "Ru", "Ru", "Ru", "Ru", "Ru", "Ru", "Ru", "Ru", "Ru", "Ru", "Ru", "Ru", "Ru", "Ru", "Ru", "Ru", "Ru", "Ru", "Ru", "Ru", "Ru", "Ru", "Ru", "Ru", "Ru", "Ru", "Ru", "Ru"], "cell": [[6.75925, 2.341473, 0.0], [1.35185, 7.024419, 0.0], [0.225308, 2.809767, 25.827049]], "positions": [[1.285815, 3.469198, 22.640257], [6.668426, 5.133242, 20.553405], [2.607602, 5.819792, 22.638663], [1.237954, 4.989436, 20.486834], [3.956184, 8.152331, 22.685064], [2.601525, 7.353246, 20.513754], [5.335307, 10.485433, 22.630372], [4.028386, 9.69153, 20.575702], [5.314168, 5.823481, 22.639452], [3.929545, 5.013393, 20.58851], [6.680689, 8.161683, 22.640485], [5.319792, 7.36572, 20.564101], [8.052857, 10.513915, 22.652291], [6.732044, 9.716746, 20.567672], [1.045619, 0.671875, 1.08814], [8.022885, 12.074533, 24.763375], [2.398902, 3.019692, 1.099912], [1.272727, 5.037915, 24.758139], [3.754407, 5.352853, 1.119153], [2.622828, 7.378341, 24.777953], [5.097701, 7.696947, 1.099456], [3.976727, 9.72129, 24.76995], [5.095999, 3.017577, 1.101356], [3.972824, 5.034962, 24.766665], [6.455649, 5.357747, 1.092002], [5.325244, 7.380925, 24.756872], [7.801103, 7.702733, 1.087166], [6.68056, 9.725363, 24.772776], [2.378874, 7.697925, 5.367948], [7.803103, 9.287146, 3.199149], [2.433507, 3.06651, 5.358526], [1.060498, 2.22531, 3.19773], [3.784759, 5.312656, 5.347072], [2.399818, 4.583833, 3.233818], [5.07174, 7.651377, 5.279727], [3.720278, 6.915726, 3.198148], [5.02937, 3.024182, 5.317589], [3.734186, 2.235393, 3.235496], [6.501839, 5.38657, 5.290756], [5.120034, 4.575979, 3.227808], [7.797599, 7.758887, 5.265971], [6.457665, 6.925237, 3.228075], [1.193633, 4.809397, 16.106516], [6.455174, 6.912159, 18.266881], [3.692664, 3.786291, 16.118547], [2.132554, 3.562983, 18.214224], [7.533616, 9.801473, 16.14495], [5.950837, 9.569174, 18.225895], [3.303915, 6.472613, 16.121604], [1.753998, 6.284689, 18.253202], [5.835976, 5.467315, 16.132483], [4.30129, 5.272171, 18.146754], [2.920856, 9.136516, 16.144048], [0.089809, 1.825684, 18.250971], [5.436188, 8.105201, 16.137555], [3.893112, 7.989279, 18.324991], [1.187457, 4.778547, 11.868744], [6.396883, 6.90108, 14.009053], [3.695961, 3.777964, 11.87201], [2.148086, 3.553946, 14.02435], [7.559335, 9.795667, 11.864018], [6.006216, 9.575451, 14.019989], [3.307735, 6.461227, 11.857938], [1.764576, 6.240455, 14.014674], [5.813225, 5.453368, 11.868653], [4.277554, 5.233537, 14.026066], [1.564819, 2.100521, 11.853077], [0.026381, 1.884559, 14.018498], [5.432722, 8.126793, 11.860021], [3.883472, 7.909517, 14.032632], [1.174775, 4.724585, 7.679976], [6.392019, 6.885985, 9.733343], [3.694162, 3.767679, 7.591845], [2.163642, 3.533156, 9.762902], [7.630979, 9.761993, 7.622088], [4.667989, 2.575979, 9.764618], [3.299518, 6.495647, 7.653758], [1.76973, 6.210763, 9.72583], [5.75711, 5.451038, 7.671065], [4.249727, 5.213098, 9.764453], [1.529461, 2.058997, 7.589194], [0.017216, 1.877968, 9.725614], [5.47652, 8.163492, 7.693346], [3.88353, 7.914661, 9.728481]]}, "relaxed_by_dft_angstrom": {"symbols": ["Ru", "Ru", "Ru", "Ru", "Ru", "Ru", "Ru", "Ru", "Ru", "Ru", "Ru", "Ru", "Ru", "Ru", "Ru", "Ru", "Ru", "Ru", "Ru", "Ru", "Ru", "Ru", "Ru", "Ru", "Ru", "Ru", "Ru", "Ru", "Ru", "Ru", "Ru", "Ru", "Ru", "Ru", "Ru", "Ru", "Ru", "Ru", "Ru", "Ru", "Ru", "Ru", "Ru", "Ru", "Ru", "Ru", "Ru", "Ru", "Ru", "Ru", "Ru", "Cu", "Ru", "Ru", "Ru", "Ru", "Ru", "Ru", "Ru", "Ru", "Ru", "Ru", "Ru", "Ru", "Ru", "Ru", "Ru", "Ru", "Ru", "Ru", "Ru", "Ru", "Ru", "Ru", "Ru", "Ru", "Ru", "Ru", "Ru", "Ru", "Ru", "Ru", "Ru", "Ru"], "cell": [[6.75925, 2.341473, 0.0], [1.35185, 7.024419, 0.0], [0.225308, 2.809767, 25.827049]], "positions": [[1.275476, 3.465058, 22.647846], [6.660325, 5.111921, 20.556003], [2.611438, 5.815058, 22.640204], [1.238743, 5.002415, 20.490478], [3.966983, 8.150698, 22.681592], [2.597646, 7.365229, 20.525625], [5.331425, 10.48647, 22.627921], [4.004384, 9.689039, 20.548527], [5.310406, 5.820584, 22.637486], [3.936795, 5.009485, 20.590429], [6.682365, 8.150094, 22.637957], [5.334851, 7.364168, 20.55453], [8.045254, 10.504981, 22.652028], [6.731415, 9.697059, 20.573869], [1.045198, 0.668602, 1.096191], [8.024726, 12.065794, 24.7673], [2.397411, 3.012762, 1.105244], [1.272221, 5.031981, 24.751087], [3.754964, 5.344096, 1.110842], [2.622018, 7.369836, 24.768277], [5.098056, 7.686694, 1.085697], [3.977245, 9.716938, 24.762986], [5.095676, 3.006921, 1.096347], [3.970489, 5.032722, 24.778689], [6.459393, 5.346908, 1.093232], [5.32492, 7.375654, 24.76692], [7.805672, 7.694498, 1.090997], [6.680939, 9.719519, 24.778598], [2.391718, 7.689261, 5.353657], [7.806315, 9.269564, 3.200126], [2.434904, 3.0446, 5.336427], [1.058029, 2.216958, 3.194239], [3.771567, 5.296275, 5.358992], [2.403688, 4.58091, 3.233167], [5.077154, 7.65856, 5.282983], [3.733856, 6.905922, 3.195146], [5.04247, 3.025448, 5.332227], [3.739661, 2.223063, 3.235292], [6.498874, 5.348047, 5.288298], [5.109713, 4.564106, 3.232261], [7.799053, 7.727219, 5.286029], [6.456441, 6.909697, 3.226686], [1.192924, 4.805473, 16.112278], [6.441485, 6.919235, 18.258037], [3.693558, 3.79692, 16.111073], [2.14956, 3.566107, 18.219953], [7.542982, 9.805435, 16.144706], [5.963504, 9.567042, 18.210291], [3.309076, 6.472124, 16.122419], [1.725731, 6.275061, 18.25069], [5.831826, 5.465528, 16.134585], [4.305278, 5.266645, 18.184516], [2.926616, 9.142693, 16.145733], [0.099332, 1.831706, 18.241523], [5.432457, 8.110592, 16.144151], [3.882329, 7.993963, 18.311175], [1.185438, 4.786575, 11.871721], [6.403667, 6.908107, 14.011444], [3.694212, 3.787442, 11.872885], [2.143089, 3.562828, 14.019607], [7.561421, 9.802415, 11.871771], [6.006114, 9.577268, 14.01784], [3.308153, 6.470822, 11.855214], [1.766246, 6.249086, 14.018335], [5.81354, 5.459094, 11.86961], [4.280434, 5.241453, 14.028903], [1.563927, 2.111309, 11.852014], [0.029045, 1.887227, 14.016495], [5.432397, 8.137173, 11.876341], [3.886228, 7.917261, 14.027642], [1.184953, 4.744431, 7.673839], [6.393686, 6.907003, 9.734929], [3.695059, 3.783811, 7.604107], [2.164169, 3.551381, 9.758062], [7.617808, 9.799585, 7.629505], [4.662798, 2.577126, 9.759429], [3.277405, 6.513871, 7.618042], [1.768844, 6.228441, 9.726474], [5.773786, 5.468316, 7.665554], [4.256253, 5.229406, 9.775291], [1.534021, 2.073415, 7.620452], [0.010712, 1.890644, 9.722107], [5.453596, 8.163577, 7.675361], [3.887624, 7.918842, 9.725612]]}}, {"cell": "Σ7(0001) twist boundary with one Cu", "site": "in place of one Ru, with the grains slid, 10 neighbours at 2.45–2.77 Å and the next at 3.28", "energy_from_the_grain_eV": -0.619, "k_mesh": [5, 5, 1], "energy_eV": -495552.5638513017, "stress_GPa": [[0.9186, 0.0284, -0.1628], [0.0284, 0.9055, 0.1953], [-0.1628, 0.1953, -0.0745]], "total_site_moment_bohr_magnetons": 0.0, "start_made_by": "relaxation in the learned potential PET-OMat", "start_angstrom": {"symbols": ["Ru", "Ru", "Ru", "Ru", "Ru", "Ru", "Ru", "Ru", "Ru", "Cu", "Ru", "Ru", "Ru", "Ru", "Ru", "Ru", "Ru", "Ru", "Ru", "Ru", "Ru", "Ru", "Ru", "Ru", "Ru", "Ru", "Ru", "Ru", "Ru", "Ru", "Ru", "Ru", "Ru", "Ru", "Ru", "Ru", "Ru", "Ru", "Ru", "Ru", "Ru", "Ru", "Ru", "Ru", "Ru", "Ru", "Ru", "Ru", "Ru", "Ru", "Ru", "Ru", "Ru", "Ru", "Ru", "Ru", "Ru", "Ru", "Ru", "Ru", "Ru", "Ru", "Ru", "Ru", "Ru", "Ru", "Ru", "Ru", "Ru", "Ru", "Ru", "Ru", "Ru", "Ru", "Ru", "Ru", "Ru", "Ru", "Ru", "Ru", "Ru", "Ru", "Ru", "Ru"], "cell": [[6.75925, 2.341473, 0.0], [1.35185, 7.024419, 0.0], [0.225308, 2.809767, 25.827049]], "positions": [[1.295944, 3.667529, 22.634356], [6.714435, 5.269439, 20.542426], [2.611572, 6.026039, 22.660207], [1.163033, 5.182375, 20.531881], [3.960194, 8.329962, 22.661748], [2.599018, 7.585113, 20.506041], [5.338624, 10.697483, 22.661657], [4.02402, 9.879365, 20.598684], [5.337538, 6.022366, 22.662919], [3.94489, 5.270516, 20.60352], [6.684566, 8.371502, 22.641063], [5.357734, 7.62558, 20.486134], [8.038136, 10.710918, 22.677538], [6.698168, 9.923492, 20.555662], [1.052766, 0.871167, 1.086777], [8.034598, 12.276817, 24.760937], [2.399283, 3.217608, 1.10534], [1.275601, 5.238462, 24.768586], [3.758134, 5.551498, 1.108899], [2.624996, 7.580656, 24.777524], [5.096489, 7.901476, 1.099212], [3.979832, 9.915568, 24.770843], [5.101625, 3.220038, 1.092493], [3.975503, 5.241083, 24.759986], [6.459038, 5.560358, 1.094852], [5.331898, 7.58335, 24.748936], [7.80568, 7.903488, 1.08571], [6.67948, 9.923536, 24.778755], [2.383348, 7.85927, 5.350719], [7.802233, 9.47719, 3.18827], [2.383275, 3.241047, 5.411083], [1.055689, 2.423288, 3.218043], [3.789353, 5.487817, 5.318669], [2.398317, 4.775186, 3.231576], [5.060663, 7.906648, 5.264187], [3.725608, 7.105511, 3.216936], [5.06366, 3.234492, 5.29567], [3.739373, 2.456631, 3.222764], [6.519817, 5.636063, 5.298881], [5.133185, 4.777325, 3.214986], [7.801707, 7.937649, 5.287827], [6.460847, 7.141161, 3.223044], [1.169784, 4.618776, 16.126279], [6.430262, 6.690403, 18.271084], [3.689136, 3.576721, 16.153426], [2.096806, 3.385389, 18.193496], [7.538624, 9.599514, 16.146738], [5.946839, 9.369426, 18.235844], [3.322999, 6.26642, 16.149687], [1.82645, 6.126607, 18.247155], [5.831167, 5.264041, 16.143258], [4.300372, 5.012888, 18.16351], [2.909747, 8.933336, 16.147495], [0.014414, 1.655603, 18.295785], [5.439492, 7.920595, 16.108212], [3.875366, 7.716763, 18.241866], [1.185035, 4.579466, 11.868008], [6.393281, 6.698164, 14.006013], [3.697575, 3.57649, 11.865907], [2.14577, 3.359748, 14.030752], [7.558364, 9.594754, 11.851077], [6.007382, 9.381267, 14.016749], [3.304786, 6.260297, 11.862697], [1.768083, 6.036733, 14.017491], [5.812155, 5.247761, 11.862213], [4.27413, 5.026516, 14.016724], [1.566602, 1.904269, 11.861223], [0.02264, 1.682562, 14.027317], [5.435241, 7.925079, 11.852207], [3.882091, 7.708361, 14.024284], [1.161754, 4.523637, 7.630719], [6.40322, 6.664171, 9.731737], [3.716064, 3.581626, 7.61237], [2.158039, 3.350976, 9.77009], [7.606615, 9.563949, 7.564412], [4.671109, 2.369448, 9.745688], [3.276658, 6.323053, 7.683449], [1.755179, 6.006079, 9.729723], [5.760802, 5.190216, 7.653159], [4.246032, 5.02187, 9.746398], [1.574538, 1.891254, 7.630125], [0.027353, 1.670919, 9.729008], [5.48556, 7.931868, 7.705619], [3.883714, 7.718151, 9.737773]]}, "relaxed_by_dft_angstrom": {"symbols": ["Ru", "Ru", "Ru", "Ru", "Ru", "Ru", "Ru", "Ru", "Ru", "Cu", "Ru", "Ru", "Ru", "Ru", "Ru", "Ru", "Ru", "Ru", "Ru", "Ru", "Ru", "Ru", "Ru", "Ru", "Ru", "Ru", "Ru", "Ru", "Ru", "Ru", "Ru", "Ru", "Ru", "Ru", "Ru", "Ru", "Ru", "Ru", "Ru", "Ru", "Ru", "Ru", "Ru", "Ru", "Ru", "Ru", "Ru", "Ru", "Ru", "Ru", "Ru", "Ru", "Ru", "Ru", "Ru", "Ru", "Ru", "Ru", "Ru", "Ru", "Ru", "Ru", "Ru", "Ru", "Ru", "Ru", "Ru", "Ru", "Ru", "Ru", "Ru", "Ru", "Ru", "Ru", "Ru", "Ru", "Ru", "Ru", "Ru", "Ru", "Ru", "Ru", "Ru", "Ru"], "cell": [[6.75925, 2.341473, 0.0], [1.35185, 7.024419, 0.0], [0.225308, 2.809767, 25.827049]], "positions": [[1.278396, 3.673042, 22.636276], [6.705851, 5.264639, 20.53901], [2.610309, 6.030738, 22.66517], [1.17244, 5.205707, 20.530654], [3.960914, 8.336891, 22.655438], [2.579484, 7.606604, 20.521675], [5.323243, 10.710291, 22.662425], [3.992151, 9.874012, 20.574179], [5.320216, 6.024814, 22.664202], [3.938068, 5.268432, 20.60293], [6.674454, 8.367625, 22.636485], [5.366796, 7.62322, 20.492759], [8.026163, 10.717314, 22.674414], [6.687767, 9.918201, 20.57556], [1.039224, 0.87468, 1.08291], [8.027343, 12.277167, 24.761473], [2.387533, 3.218484, 1.10873], [1.263504, 5.242234, 24.763305], [3.74636, 5.549703, 1.088669], [2.608754, 7.582472, 24.768104], [5.088018, 7.899074, 1.087202], [3.971242, 9.918063, 24.77411], [5.089818, 3.216788, 1.100559], [3.963104, 5.247524, 24.763308], [6.450287, 5.5611, 1.097026], [5.324127, 7.587879, 24.762183], [7.800891, 7.903214, 1.09238], [6.675923, 9.92606, 24.779093], [2.376863, 7.87011, 5.333239], [7.794024, 9.47076, 3.185223], [2.37273, 3.242357, 5.37499], [1.044706, 2.424898, 3.217436], [3.754536, 5.490716, 5.314989], [2.386075, 4.777884, 3.232162], [5.043266, 7.914136, 5.281069], [3.724046, 7.10434, 3.219943], [5.066465, 3.242294, 5.330496], [3.732835, 2.445334, 3.214995], [6.504576, 5.595594, 5.291006], [5.109625, 4.773353, 3.222765], [7.787622, 7.917653, 5.304372], [6.442921, 7.134344, 3.227699], [1.178035, 4.59917, 16.122716], [6.428646, 6.694139, 18.268645], [3.692468, 3.578006, 16.153922], [2.116634, 3.37535, 18.211622], [7.558431, 9.59457, 16.145047], [5.973026, 9.366655, 18.220718], [3.330458, 6.260045, 16.152631], [1.815594, 6.100722, 18.240009], [5.838168, 5.254977, 16.144622], [4.311711, 5.009948, 18.197644], [2.922383, 8.934183, 16.14648], [0.053874, 1.638195, 18.277502], [5.444021, 7.915424, 16.111766], [3.865252, 7.711139, 18.240647], [1.19254, 4.579415, 11.861011], [6.406162, 6.696484, 14.011506], [3.706272, 3.577233, 11.868887], [2.155744, 3.359383, 14.020694], [7.570967, 9.597155, 11.850965], [6.017324, 9.376227, 14.02002], [3.311618, 6.259565, 11.867322], [1.77609, 6.037151, 14.021259], [5.821511, 5.245353, 11.860151], [4.286684, 5.024705, 14.008041], [1.573336, 1.907661, 11.85695], [0.02967, 1.679183, 14.029207], [5.445608, 7.925572, 11.859361], [3.892655, 7.705474, 14.017106], [1.192807, 4.531246, 7.631983], [6.413752, 6.68132, 9.737818], [3.724755, 3.593023, 7.623566], [2.169314, 3.356115, 9.771141], [7.606707, 9.595958, 7.59056], [4.677825, 2.362423, 9.743032], [3.278417, 6.317881, 7.6537], [1.765799, 6.016795, 9.733011], [5.792157, 5.200325, 7.653919], [4.264901, 5.028792, 9.740985], [1.584646, 1.896187, 7.647143], [0.031778, 1.674168, 9.728635], [5.495244, 7.930068, 7.674724], [3.905448, 7.714099, 9.734829]]}}, {"cell": "Σ7(0001) twist boundary with one Cu", "site": "in place of one Ru, with the grains slid, 12 neighbours at 2.62–2.71 Å and the next at 3.75", "energy_from_the_grain_eV": -0.301, "k_mesh": [5, 5, 1], "energy_eV": -495552.245922321, "stress_GPa": [[1.0954, 0.0202, 0.0011], [0.0202, 1.0712, 0.2623], [0.0011, 0.2623, -0.0566]], "total_site_moment_bohr_magnetons": 0.0, "start_made_by": "relaxation in the learned potential PET-OMat", "start_angstrom": {"symbols": ["Ru", "Ru", "Ru", "Ru", "Ru", "Ru", "Ru", "Ru", "Ru", "Ru", "Ru", "Ru", "Ru", "Ru", "Ru", "Ru", "Ru", "Ru", "Ru", "Ru", "Ru", "Ru", "Ru", "Ru", "Ru", "Ru", "Ru", "Ru", "Ru", "Ru", "Ru", "Ru", "Ru", "Ru", "Ru", "Ru", "Ru", "Ru", "Ru", "Ru", "Ru", "Ru", "Ru", "Ru", "Ru", "Ru", "Ru", "Ru", "Ru", "Ru", "Ru", "Ru", "Ru", "Ru", "Ru", "Ru", "Ru", "Ru", "Ru", "Ru", "Ru", "Ru", "Ru", "Ru", "Ru", "Ru", "Ru", "Ru", "Ru", "Ru", "Ru", "Ru", "Ru", "Ru", "Ru", "Ru", "Ru", "Ru", "Ru", "Cu", "Ru", "Ru", "Ru", "Ru"], "cell": [[6.75925, 2.341473, 0.0], [1.35185, 7.024419, 0.0], [0.225308, 2.809767, 25.827049]], "positions": [[1.562208, 3.420505, 22.67653], [6.978582, 5.046638, 20.56195], [2.887581, 5.746743, 22.643629], [1.522136, 4.991134, 20.557036], [4.213877, 8.117203, 22.675945], [2.839522, 7.240844, 20.546793], [5.599235, 10.419887, 22.660186], [4.266246, 9.650194, 20.537684], [5.61172, 5.77406, 22.647078], [4.279865, 4.954396, 20.605576], [6.943679, 8.122708, 22.638093], [5.551104, 7.354077, 20.591512], [8.303802, 10.459624, 22.637381], [6.999632, 9.667731, 20.467707], [1.315262, 0.619249, 1.104355], [8.298269, 12.019055, 24.776141], [2.667926, 2.96276, 1.092103], [1.53823, 4.988889, 24.772046], [4.019394, 5.304219, 1.129856], [2.891133, 7.325324, 24.774701], [5.372774, 7.643605, 1.109429], [4.245137, 9.667548, 24.784634], [5.366491, 2.964978, 1.100426], [4.251085, 4.983248, 24.771817], [6.720792, 5.307064, 1.094858], [5.590091, 7.330965, 24.762879], [8.07538, 7.651889, 1.093927], [6.952018, 9.672247, 24.768812], [2.630702, 7.639044, 5.346015], [8.067847, 9.235968, 3.229996], [2.688768, 2.952339, 5.358907], [1.312785, 2.189447, 3.194707], [4.025024, 5.311479, 5.406697], [2.676595, 4.508345, 3.228855], [5.383153, 7.576431, 5.289938], [3.999022, 6.869081, 3.226574], [5.294146, 2.984824, 5.262874], [3.993497, 2.174846, 3.23102], [6.718911, 5.357913, 5.349821], [5.382993, 4.542042, 3.219916], [8.141098, 7.711562, 5.279007], [6.749464, 6.863558, 3.229327], [0.935882, 4.863562, 16.115802], [6.191301, 6.899171, 18.200217], [3.41647, 3.83284, 16.137953], [1.860776, 3.585751, 18.281797], [7.276582, 9.8439, 16.096258], [5.68827, 9.644462, 18.243659], [3.02376, 6.541286, 16.124772], [1.51002, 6.336318, 18.275464], [5.549097, 5.505157, 16.139621], [3.965722, 5.32171, 18.147454], [2.646194, 9.182283, 16.148741], [-0.289206, 1.929606, 18.20307], [5.184247, 8.181513, 16.135948], [3.682745, 8.032552, 18.264435], [0.922803, 4.827102, 11.85682], [6.130653, 6.952408, 14.002131], [3.430743, 3.834054, 11.875012], [1.879668, 3.605636, 14.028521], [7.288355, 9.854928, 11.856894], [5.734609, 9.631189, 14.008639], [3.041278, 6.501689, 11.877914], [1.495912, 6.28761, 13.99493], [5.541118, 5.50626, 11.883222], [4.002644, 5.286599, 14.012846], [1.302945, 2.157489, 11.851871], [-0.242109, 1.941619, 14.006337], [5.156144, 8.179753, 11.850545], [3.61951, 7.962995, 14.021822], [0.855498, 4.761938, 7.667686], [6.101976, 6.960271, 9.729642], [3.439104, 3.834425, 7.618775], [1.879235, 3.579411, 9.731027], [7.38136, 9.825728, 7.678745], [4.421741, 2.615907, 9.733037], [3.04687, 6.472424, 7.652033], [1.490229, 6.242574, 9.728996], [5.525495, 5.496433, 7.617867], [4.004398, 5.275523, 9.775504], [1.30395, 2.150292, 7.507382], [-0.220696, 1.943257, 9.729332], [5.135607, 8.254817, 7.680845], [3.59315, 7.965189, 9.731453]]}, "relaxed_by_dft_angstrom": {"symbols": ["Ru", "Ru", "Ru", "Ru", "Ru", "Ru", "Ru", "Ru", "Ru", "Ru", "Ru", "Ru", "Ru", "Ru", "Ru", "Ru", "Ru", "Ru", "Ru", "Ru", "Ru", "Ru", "Ru", "Ru", "Ru", "Ru", "Ru", "Ru", "Ru", "Ru", "Ru", "Ru", "Ru", "Ru", "Ru", "Ru", "Ru", "Ru", "Ru", "Ru", "Ru", "Ru", "Ru", "Ru", "Ru", "Ru", "Ru", "Ru", "Ru", "Ru", "Ru", "Ru", "Ru", "Ru", "Ru", "Ru", "Ru", "Ru", "Ru", "Ru", "Ru", "Ru", "Ru", "Ru", "Ru", "Ru", "Ru", "Ru", "Ru", "Ru", "Ru", "Ru", "Ru", "Ru", "Ru", "Ru", "Ru", "Ru", "Ru", "Cu", "Ru", "Ru", "Ru", "Ru"], "cell": [[6.75925, 2.341473, 0.0], [1.35185, 7.024419, 0.0], [0.225308, 2.809767, 25.827049]], "positions": [[1.553764, 3.414304, 22.681899], [6.964629, 5.011474, 20.571697], [2.88964, 5.743193, 22.645173], [1.535386, 4.999139, 20.537211], [4.229087, 8.106525, 22.672195], [2.835264, 7.266666, 20.553654], [5.596148, 10.423337, 22.663835], [4.245037, 9.635421, 20.521988], [5.602247, 5.766657, 22.645613], [4.269608, 4.943743, 20.593424], [6.943967, 8.106082, 22.636972], [5.56864, 7.344303, 20.576213], [8.30357, 10.449481, 22.640928], [7.000044, 9.646524, 20.511213], [1.316799, 0.615284, 1.113246], [8.303416, 12.006705, 24.784078], [2.662407, 2.95585, 1.102594], [1.535117, 4.982259, 24.761102], [4.019317, 5.296755, 1.116891], [2.890757, 7.315477, 24.771132], [5.374959, 7.629686, 1.102989], [4.244707, 9.66216, 24.774765], [5.364009, 2.956241, 1.091505], [4.247008, 4.978142, 24.78602], [6.722522, 5.29472, 1.106277], [5.591328, 7.328015, 24.776414], [8.077907, 7.641491, 1.10038], [6.953124, 9.664432, 24.771431], [2.645246, 7.630353, 5.348138], [8.069658, 9.218313, 3.235026], [2.681239, 2.945743, 5.341718], [1.313048, 2.176803, 3.19208], [4.016239, 5.300083, 5.377317], [2.675707, 4.508665, 3.228378], [5.379926, 7.576362, 5.300041], [4.007964, 6.855644, 3.227154], [5.306225, 2.984117, 5.298305], [4.003639, 2.163341, 3.23376], [6.7234, 5.320279, 5.34486], [5.372514, 4.5278, 3.230562], [8.128834, 7.678588, 5.296852], [6.740686, 6.852283, 3.230677], [0.931889, 4.860076, 16.107651], [6.176273, 6.93226, 18.201245], [3.413962, 3.847916, 16.139597], [1.883638, 3.59663, 18.27269], [7.284708, 9.854565, 16.097681], [5.695533, 9.643415, 18.233226], [3.027685, 6.538359, 16.117393], [1.500736, 6.329905, 18.263899], [5.548782, 5.509932, 16.134508], [3.979277, 5.320193, 18.185297], [2.652457, 9.192755, 16.148134], [-0.26505, 1.931899, 18.209812], [5.180403, 8.189585, 16.134847], [3.665147, 8.036301, 18.253038], [0.912415, 4.83519, 11.84303], [6.141228, 6.963895, 13.998862], [3.428951, 3.845374, 11.886722], [1.874864, 3.611283, 14.019117], [7.295977, 9.862067, 11.843434], [5.737116, 9.637545, 14.005087], [3.040921, 6.50802, 11.884229], [1.489448, 6.299125, 13.999903], [5.543147, 5.513723, 11.894133], [4.000481, 5.295323, 13.995098], [1.301671, 2.168483, 11.842993], [-0.23856, 1.942436, 14.009836], [5.15537, 8.192955, 11.85222], [3.622585, 7.976714, 14.013963], [0.866892, 4.768166, 7.665228], [6.097166, 6.975251, 9.726648], [3.449644, 3.861497, 7.62138], [1.885141, 3.594094, 9.728847], [7.375448, 9.851073, 7.665225], [4.417041, 2.631564, 9.727105], [3.044071, 6.477274, 7.616331], [1.495184, 6.257355, 9.731679], [5.522304, 5.518773, 7.621631], [4.005008, 5.288755, 9.777686], [1.300562, 2.16649, 7.573924], [-0.231351, 1.957397, 9.726559], [5.122558, 8.258156, 7.666032], [3.595774, 7.967086, 9.730131]]}}], "run_times": ["r²SCAN lattice constants in the DFT code (2 atoms): 54 s on 16 vCPUs (Intel Xeon).", "r²SCAN equation of state in the DFT code (2 atoms): 19 s on 16 vCPUs (AMD EPYC).", "vibrations with the learned potential PET-OMat (96 atoms): 56 s on 16 vCPUs (AMD EPYC).", "search for sites, and vibrations, with the learned potential PET-OMat, 4 runs (80 to 96 atoms): 71 to 227 s each on 16 vCPUs (AMD EPYC).", "r²SCAN relaxation, 14 runs (80 to 96 atoms): 39 to 550 s each on 16 vCPUs (AMD EPYC, Intel Xeon).", "search for the boundary's structure with the learned potential PET-OMat, 3 runs (80 to 88 atoms): 65 to 67 s each on 16 vCPUs (AMD EPYC)."]}